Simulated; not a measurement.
{"series": "Added H atoms in amorphous In–Zn oxides", "what_changes": "Zn's share of the cations, and the rate of cooling where the members' names differ in it", "about": "These values are gathered from the members' own records, and the series may have further members that aren't given here. A pair of members is compared in the methods that have both. The methods disagree on it if two put it in opposite orders, each by more than any stated margin, and it's otherwise too close to tell if one is within that margin. Signs are counted likewise. A percentage is null where the mean size is within the margin. Agreement between methods doesn't show that they're right.", "quantities": [{"quantity": "the share of sites that aren't at charge +1 with the Fermi level at the conduction edge, before any hop, in %", "methods_and_checks": ["Plane-wave PAW DFT, in periodic amorphous cells of about 72 metal atoms that a learned potential quenched and r²SCAN relaxed. r²SCAN found the structures, and the hybrids are single points there. DD-PBE0 has 1/ε∞ of exact exchange, and HISS is a double range-separated hybrid. \"HSE06, relaxed\" is no single point, but has each structure converged again in HSE06. At each charge DFT relaxed starting structures about the site, and for a full shell that stayed there a learned potential proposed more. The lowest form at the site was taken, which needn't be the lowest in the cell. Where hops were searched, it then settled, step by step, into any lower minimum that it reaches with its electrons kept, either over less than 0.2 eV or, if that minimum is no hop away, by a way no higher than its lowest hop. Values are for the settled form unless they say otherwise. H was searched throughout one sphere, of radius 3.5 Å about an O, so its forms lie at different places. At +1 it's a hydroxyl. At −1 it was searched as H⁻ on metal, and separately as a hydroxyl beside two electrons that metals trap within 4.2 Å of the H, and a level takes the lower of those in each method unless it says otherwise. That second search mostly began by drawing two metals together as the O between them made way. It had no learned potential, hops or settling, so how fast its form arises is unknown, and charge 0 wasn't started from it. A formation energy has the Fermi level at the conduction edge, counts O from ½O₂ and H from ½H₂ at rest, and has Kumagai and Oba's correction for a charge's images. A level (q/q′) is the Fermi level at which those charges tie. Levels are counted from the same method's conduction edge in the perfect cell, with its atoms at rest, so a negative one is in the gap and a positive one in the band. A site that traps nothing in r²SCAN counts as a donor in the hybrids too, in which no search was made. From each method's conduction edge, 29 levels lay on average 0.57 eV higher in r²SCAN than in the RPA with G₀W₀'s edge, and 0.40 higher in HSE06 (19 and 14% of G₀W₀'s gap). DD-PBE0's and HISS's differed from the RPA's by 2 and 5% of it (root mean squares), though their gaps are 17% wider. In a larger sample r²SCAN's offset from the RPA was about 60% greater in Ga₂O₃ than in In-rich films, and HSE06's 35% (from seven and eight levels), so both probably understate a fall in levels with Ga. Shallow forms may ionise in a larger cell, and are commonest in films with little Ga. We found no measured thermodynamic level or formation energy of this defect in an amorphous film, so those and their trends with composition are unchecked. r²SCAN and HSE06 make H a shallow donor in crystalline ZnO, In₂O₃ and β-Ga₂O₃, as H or muonium is observed to be, while DD-PBE0 and HISS put its (+1/−1) level 0.3 eV under β-Ga₂O₃'s conduction edge. In dense amorphous InGaZnO₄ each method makes the lowest H⁺ stabler than the lowest H⁻ up to the conduction edge, in all eight cells, and in HSE06 no neutral atom was stable at any of 58 sites, as measured carriers and muons imply. A hydroxyl beside two trapped electrons, which was searched after that check, is stabler than the cell's lowest H⁺ at the edge in one of them in DD-PBE0 and HISS, and in none in r²SCAN or HSE06. With no bar set, H⁻'s filled level there (at the 50 or so sites where it stood out from the valence band) was on average 27% shallower in HSE06 than a measured state that grows with H but may be OH's, and 3 to 6% deeper in HISS and DD-PBE0. Five of hydrogen's harmonic wavenumbers in crystalline ZnO and In₂O₃ were 5.3% from measured ones in r²SCAN (root mean square, with the stretches' anharmonicity taken out), which just misses our bar of 5%. HSE06's gap of amorphous InGaZnO₄ is 21% under measured ones, and DD-PBE0's and HISS's are 8 to 9% over."], "members": [{"member": "In:Ga:Zn = 1:0:0, cooled at 30 K/ps", "note": "Of 28 sites.", "r²SCAN": 0.0, "HSE06": 0.0, "DD-PBE0": 0.0, "HISS": 0.0}, {"member": "In:Ga:Zn = 5:0:1, cooled at 30 K/ps", "note": "Of 28 sites.", "r²SCAN": 0.0, "HSE06": 0.0, "DD-PBE0": 0.0, "HISS": 0.0}, {"member": "In:Ga:Zn = 2:0:1, cooled at 30 K/ps", "note": "Of 32 sites.", "r²SCAN": 0.0, "HSE06": 0.0, "DD-PBE0": 0.0, "HISS": 0.0}, {"member": "In:Ga:Zn = 1:0:1, cooled at 10 K/ps", "note": "Of 28 sites.", "r²SCAN": 0.0, "HSE06": 0.0, "DD-PBE0": 0.0, "HISS": 4.0}, {"member": "In:Ga:Zn = 1:0:2, cooled at 10 K/ps", "note": "Of 28 sites.", "r²SCAN": 0.0, "HSE06": 0.0, "DD-PBE0": 0.0, "HISS": 0.0}, {"member": "In:Ga:Zn = 1:0:3, cooled at 30 K/ps", "note": "Of 28 sites.", "r²SCAN": 0.0, "HSE06": 0.0, "DD-PBE0": 0.0, "HISS": 0.0}, {"member": "In:Ga:Zn = 1:0:5, cooled at 30 K/ps", "note": "Of 24 sites.", "r²SCAN": 0.0, "HSE06": 0.0, "DD-PBE0": 0.0, "HISS": 0.0}], "agreement": {"margin": 14.0, "all methods": {"on_each_member's_sign": {"agree": 0, "disagree": 0, "too_close_to_tell": 7}, "on_each_pair's_order": {"agree": 0, "disagree": 0, "too_close_to_tell": 21}}, "HSE06 against r²SCAN": {"on_each_member's_sign": {"agree": 0, "disagree": 0, "too_close_to_tell": 7}, "on_each_pair's_order": {"agree": 0, "disagree": 0, "too_close_to_tell": 21}, "mean_difference": 0.0, "mean_absolute_difference_as_percent_of_the_mean_size": null, "mean_absolute_difference_in_changes_between_members_as_percent_of_their_mean_size": null}, "DD-PBE0 against r²SCAN": {"on_each_member's_sign": {"agree": 0, "disagree": 0, "too_close_to_tell": 7}, "on_each_pair's_order": {"agree": 0, "disagree": 0, "too_close_to_tell": 21}, "mean_difference": 0.0, "mean_absolute_difference_as_percent_of_the_mean_size": null, "mean_absolute_difference_in_changes_between_members_as_percent_of_their_mean_size": null}, "HISS against r²SCAN": {"on_each_member's_sign": {"agree": 0, "disagree": 0, "too_close_to_tell": 7}, "on_each_pair's_order": {"agree": 0, "disagree": 0, "too_close_to_tell": 21}, "mean_difference": 0.571, "mean_absolute_difference_as_percent_of_the_mean_size": null, "mean_absolute_difference_in_changes_between_members_as_percent_of_their_mean_size": null}}}, {"quantity": "the mean over sites of the level (+1/−1) from the conduction edge, in eV", "methods_and_checks": ["Plane-wave PAW DFT, in periodic amorphous cells of about 72 metal atoms that a learned potential quenched and r²SCAN relaxed. r²SCAN found the structures, and the hybrids are single points there. DD-PBE0 has 1/ε∞ of exact exchange, and HISS is a double range-separated hybrid. \"HSE06, relaxed\" is no single point, but has each structure converged again in HSE06. At each charge DFT relaxed starting structures about the site, and for a full shell that stayed there a learned potential proposed more. The lowest form at the site was taken, which needn't be the lowest in the cell. Where hops were searched, it then settled, step by step, into any lower minimum that it reaches with its electrons kept, either over less than 0.2 eV or, if that minimum is no hop away, by a way no higher than its lowest hop. Values are for the settled form unless they say otherwise. H was searched throughout one sphere, of radius 3.5 Å about an O, so its forms lie at different places. At +1 it's a hydroxyl. At −1 it was searched as H⁻ on metal, and separately as a hydroxyl beside two electrons that metals trap within 4.2 Å of the H, and a level takes the lower of those in each method unless it says otherwise. That second search mostly began by drawing two metals together as the O between them made way. It had no learned potential, hops or settling, so how fast its form arises is unknown, and charge 0 wasn't started from it. A formation energy has the Fermi level at the conduction edge, counts O from ½O₂ and H from ½H₂ at rest, and has Kumagai and Oba's correction for a charge's images. A level (q/q′) is the Fermi level at which those charges tie. Levels are counted from the same method's conduction edge in the perfect cell, with its atoms at rest, so a negative one is in the gap and a positive one in the band. A site that has no such form, as one that traps nothing, has no value. Two sites of a cell that give the same values, as where they lead to one form, count once. The methods share their sites, so they can agree on a difference that is only the sites' scatter, and the margin is only about one standard error of a difference. From each method's conduction edge, 29 levels lay on average 0.57 eV higher in r²SCAN than in the RPA with G₀W₀'s edge, and 0.40 higher in HSE06 (19 and 14% of G₀W₀'s gap). DD-PBE0's and HISS's differed from the RPA's by 2 and 5% of it (root mean squares), though their gaps are 17% wider. In a larger sample r²SCAN's offset from the RPA was about 60% greater in Ga₂O₃ than in In-rich films, and HSE06's 35% (from seven and eight levels), so both probably understate a fall in levels with Ga. Shallow forms may ionise in a larger cell, and are commonest in films with little Ga. We found no measured thermodynamic level or formation energy of this defect in an amorphous film, so those and their trends with composition are unchecked. r²SCAN and HSE06 make H a shallow donor in crystalline ZnO, In₂O₃ and β-Ga₂O₃, as H or muonium is observed to be, while DD-PBE0 and HISS put its (+1/−1) level 0.3 eV under β-Ga₂O₃'s conduction edge. In dense amorphous InGaZnO₄ each method makes the lowest H⁺ stabler than the lowest H⁻ up to the conduction edge, in all eight cells, and in HSE06 no neutral atom was stable at any of 58 sites, as measured carriers and muons imply. A hydroxyl beside two trapped electrons, which was searched after that check, is stabler than the cell's lowest H⁺ at the edge in one of them in DD-PBE0 and HISS, and in none in r²SCAN or HSE06. With no bar set, H⁻'s filled level there (at the 50 or so sites where it stood out from the valence band) was on average 27% shallower in HSE06 than a measured state that grows with H but may be OH's, and 3 to 6% deeper in HISS and DD-PBE0. Five of hydrogen's harmonic wavenumbers in crystalline ZnO and In₂O₃ were 5.3% from measured ones in r²SCAN (root mean square, with the stretches' anharmonicity taken out), which just misses our bar of 5%. HSE06's gap of amorphous InGaZnO₄ is 21% under measured ones, and DD-PBE0's and HISS's are 8 to 9% over."], "members": [{"member": "In:Ga:Zn = 1:0:0, cooled at 30 K/ps", "note": "Over 24 of 28 sites, with a standard error of about 0.06. At 15 of those 24 sites it rests on a form that is shallow in r²SCAN, with a filled level over the conduction edge or within 0.3 eV of it, and half or more of such forms ionised in a larger cell.", "r²SCAN": 1.25, "HSE06": 1.11, "DD-PBE0": 0.84, "HISS": 0.81, "HSE06, relaxed": 1.07}, {"member": "In:Ga:Zn = 5:0:1, cooled at 30 K/ps", "note": "Over 25 of 28 sites, with a standard error of about 0.04. At 20 of those 25 sites it rests on a form that is shallow in r²SCAN, with a filled level over the conduction edge or within 0.3 eV of it, and half or more of such forms ionised in a larger cell.", "r²SCAN": 1.29, "HSE06": 1.16, "DD-PBE0": 0.88, "HISS": 0.87, "HSE06, relaxed": 1.1}, {"member": "In:Ga:Zn = 2:0:1, cooled at 30 K/ps", "note": "Over 26 of 32 sites, with a standard error of about 0.05. At 17 of those 26 sites it rests on a form that is shallow in r²SCAN, with a filled level over the conduction edge or within 0.3 eV of it, and half or more of such forms ionised in a larger cell.", "r²SCAN": 1.15, "HSE06": 1.01, "DD-PBE0": 0.73, "HISS": 0.73, "HSE06, relaxed": 0.96}, {"member": "In:Ga:Zn = 1:0:1, cooled at 10 K/ps", "note": "Over 25 of 28 sites, with a standard error of about 0.05. At 15 of those 25 sites it rests on a form that is shallow in r²SCAN, with a filled level over the conduction edge or within 0.3 eV of it, and half or more of such forms ionised in a larger cell.", "r²SCAN": 1.09, "HSE06": 0.93, "DD-PBE0": 0.64, "HISS": 0.63, "HSE06, relaxed": 0.89}, {"member": "In:Ga:Zn = 1:0:2, cooled at 10 K/ps", "note": "Over 25 of 28 sites, with a standard error of about 0.04. At 11 of those 25 sites it rests on a form that is shallow in r²SCAN, with a filled level over the conduction edge or within 0.3 eV of it, and half or more of such forms ionised in a larger cell.", "r²SCAN": 1.1, "HSE06": 0.92, "DD-PBE0": 0.63, "HISS": 0.61, "HSE06, relaxed": 0.89}, {"member": "In:Ga:Zn = 1:0:3, cooled at 30 K/ps", "note": "Over 28 of 28 sites, with a standard error of about 0.04. At 17 of those 28 sites it rests on a form that is shallow in r²SCAN, with a filled level over the conduction edge or within 0.3 eV of it, and half or more of such forms ionised in a larger cell.", "r²SCAN": 1.16, "HSE06": 1.0, "DD-PBE0": 0.7, "HISS": 0.7, "HSE06, relaxed": 0.97}, {"member": "In:Ga:Zn = 1:0:5, cooled at 30 K/ps", "note": "Over 23 of 24 sites, with a standard error of about 0.04. At 15 of those 23 sites it rests on a form that is shallow in r²SCAN, with a filled level over the conduction edge or within 0.3 eV of it, and half or more of such forms ionised in a larger cell.", "r²SCAN": 1.0, "HSE06": 0.83, "DD-PBE0": 0.52, "HISS": 0.54, "HSE06, relaxed": 0.81}], "agreement": {"margin": 0.08, "all methods": {"on_each_member's_sign": {"agree": 7, "disagree": 0}, "on_each_pair's_order": {"agree": 11, "disagree": 0, "too_close_to_tell": 10}}, "HSE06 against r²SCAN": {"on_each_member's_sign": {"agree": 7, "disagree": 0}, "on_each_pair's_order": {"agree": 14, "disagree": 0, "too_close_to_tell": 7}, "mean_difference": -0.154, "mean_absolute_difference_as_percent_of_the_mean_size": 13.4, "mean_absolute_difference_in_changes_between_members_as_percent_of_their_mean_size": 18.4}, "DD-PBE0 against r²SCAN": {"on_each_member's_sign": {"agree": 7, "disagree": 0}, "on_each_pair's_order": {"agree": 14, "disagree": 0, "too_close_to_tell": 7}, "mean_difference": -0.443, "mean_absolute_difference_as_percent_of_the_mean_size": 38.6, "mean_absolute_difference_in_changes_between_members_as_percent_of_their_mean_size": 29.6}, "HISS against r²SCAN": {"on_each_member's_sign": {"agree": 7, "disagree": 0}, "on_each_pair's_order": {"agree": 12, "disagree": 0, "too_close_to_tell": 9}, "mean_difference": -0.45, "mean_absolute_difference_as_percent_of_the_mean_size": 39.2, "mean_absolute_difference_in_changes_between_members_as_percent_of_their_mean_size": 24.8}, "HSE06, relaxed against r²SCAN": {"on_each_member's_sign": {"agree": 7, "disagree": 0}, "on_each_pair's_order": {"agree": 12, "disagree": 0, "too_close_to_tell": 9}, "mean_difference": -0.193, "mean_absolute_difference_as_percent_of_the_mean_size": 16.8, "mean_absolute_difference_in_changes_between_members_as_percent_of_their_mean_size": 8.8}}}, {"quantity": "the mean over sites of the level (+1/−1) from the conduction edge once each charge has made the most downhill of its lowest few hops, if any, in eV", "methods_and_checks": ["Plane-wave PAW DFT, in periodic amorphous cells of about 72 metal atoms that a learned potential quenched and r²SCAN relaxed. r²SCAN found the structures, and the hybrids are single points there. DD-PBE0 has 1/ε∞ of exact exchange, and HISS is a double range-separated hybrid. \"HSE06, relaxed\" is no single point, but has each structure converged again in HSE06. At each charge DFT relaxed starting structures about the site, and for a full shell that stayed there a learned potential proposed more. The lowest form at the site was taken, which needn't be the lowest in the cell. Where hops were searched, it then settled, step by step, into any lower minimum that it reaches with its electrons kept, either over less than 0.2 eV or, if that minimum is no hop away, by a way no higher than its lowest hop. Values are for the settled form unless they say otherwise. H was searched throughout one sphere, of radius 3.5 Å about an O, so its forms lie at different places. At +1 it's a hydroxyl. At −1 it was searched as H⁻ on metal, and separately as a hydroxyl beside two electrons that metals trap within 4.2 Å of the H, and a level takes the lower of those in each method unless it says otherwise. That second search mostly began by drawing two metals together as the O between them made way. It had no learned potential, hops or settling, so how fast its form arises is unknown, and charge 0 wasn't started from it. A formation energy has the Fermi level at the conduction edge, counts O from ½O₂ and H from ½H₂ at rest, and has Kumagai and Oba's correction for a charge's images. A level (q/q′) is the Fermi level at which those charges tie. Levels are counted from the same method's conduction edge in the perfect cell, with its atoms at rest, so a negative one is in the gap and a positive one in the band. A site that has no such form, as one that traps nothing, has no value. Two sites of a cell that give the same values, as where they lead to one form, count once. The methods share their sites, so they can agree on a difference that is only the sites' scatter, and the margin is only about one standard error of a difference. From each method's conduction edge, 29 levels lay on average 0.57 eV higher in r²SCAN than in the RPA with G₀W₀'s edge, and 0.40 higher in HSE06 (19 and 14% of G₀W₀'s gap). DD-PBE0's and HISS's differed from the RPA's by 2 and 5% of it (root mean squares), though their gaps are 17% wider. In a larger sample r²SCAN's offset from the RPA was about 60% greater in Ga₂O₃ than in In-rich films, and HSE06's 35% (from seven and eight levels), so both probably understate a fall in levels with Ga. Shallow forms may ionise in a larger cell, and are commonest in films with little Ga. We found no measured thermodynamic level or formation energy of this defect in an amorphous film, so those and their trends with composition are unchecked. r²SCAN and HSE06 make H a shallow donor in crystalline ZnO, In₂O₃ and β-Ga₂O₃, as H or muonium is observed to be, while DD-PBE0 and HISS put its (+1/−1) level 0.3 eV under β-Ga₂O₃'s conduction edge. In dense amorphous InGaZnO₄ each method makes the lowest H⁺ stabler than the lowest H⁻ up to the conduction edge, in all eight cells, and in HSE06 no neutral atom was stable at any of 58 sites, as measured carriers and muons imply. A hydroxyl beside two trapped electrons, which was searched after that check, is stabler than the cell's lowest H⁺ at the edge in one of them in DD-PBE0 and HISS, and in none in r²SCAN or HSE06. With no bar set, H⁻'s filled level there (at the 50 or so sites where it stood out from the valence band) was on average 27% shallower in HSE06 than a measured state that grows with H but may be OH's, and 3 to 6% deeper in HISS and DD-PBE0. Five of hydrogen's harmonic wavenumbers in crystalline ZnO and In₂O₃ were 5.3% from measured ones in r²SCAN (root mean square, with the stretches' anharmonicity taken out), which just misses our bar of 5%. HSE06's gap of amorphous InGaZnO₄ is 21% under measured ones, and DD-PBE0's and HISS's are 8 to 9% over."], "members": [{"member": "In:Ga:Zn = 1:0:0, cooled at 30 K/ps", "note": "Over 25 of 28 sites, with a standard error of about 0.05. At 16 of those 25 sites it rests on a form that is shallow in r²SCAN, with a filled level over the conduction edge or within 0.3 eV of it, and half or more of such forms ionised in a larger cell.", "r²SCAN": 1.26, "HSE06": 1.13, "DD-PBE0": 0.85, "HISS": 0.83, "HSE06, relaxed": 1.08}, {"member": "In:Ga:Zn = 5:0:1, cooled at 30 K/ps", "note": "Over 25 of 28 sites, with a standard error of about 0.04. At 20 of those 25 sites it rests on a form that is shallow in r²SCAN, with a filled level over the conduction edge or within 0.3 eV of it, and half or more of such forms ionised in a larger cell.", "r²SCAN": 1.31, "HSE06": 1.18, "DD-PBE0": 0.9, "HISS": 0.89, "HSE06, relaxed": 1.12}, {"member": "In:Ga:Zn = 2:0:1, cooled at 30 K/ps", "note": "Over 26 of 32 sites, with a standard error of about 0.05. At 17 of those 26 sites it rests on a form that is shallow in r²SCAN, with a filled level over the conduction edge or within 0.3 eV of it, and half or more of such forms ionised in a larger cell.", "r²SCAN": 1.16, "HSE06": 1.02, "DD-PBE0": 0.73, "HISS": 0.74, "HSE06, relaxed": 0.97}, {"member": "In:Ga:Zn = 1:0:1, cooled at 10 K/ps", "note": "Over 25 of 28 sites, with a standard error of about 0.05. At 15 of those 25 sites it rests on a form that is shallow in r²SCAN, with a filled level over the conduction edge or within 0.3 eV of it, and half or more of such forms ionised in a larger cell.", "r²SCAN": 1.09, "HSE06": 0.93, "DD-PBE0": 0.64, "HISS": 0.63, "HSE06, relaxed": 0.89}, {"member": "In:Ga:Zn = 1:0:2, cooled at 10 K/ps", "note": "Over 24 of 28 sites, with a standard error of about 0.04. At 11 of those 24 sites it rests on a form that is shallow in r²SCAN, with a filled level over the conduction edge or within 0.3 eV of it, and half or more of such forms ionised in a larger cell.", "r²SCAN": 1.09, "HSE06": 0.92, "DD-PBE0": 0.62, "HISS": 0.61, "HSE06, relaxed": 0.88}, {"member": "In:Ga:Zn = 1:0:3, cooled at 30 K/ps", "note": "Over 28 of 28 sites, with a standard error of about 0.04. At 17 of those 28 sites it rests on a form that is shallow in r²SCAN, with a filled level over the conduction edge or within 0.3 eV of it, and half or more of such forms ionised in a larger cell.", "r²SCAN": 1.14, "HSE06": 0.98, "DD-PBE0": 0.67, "HISS": 0.68, "HSE06, relaxed": 0.95}, {"member": "In:Ga:Zn = 1:0:5, cooled at 30 K/ps", "note": "Over 23 of 24 sites, with a standard error of about 0.04. At 15 of those 23 sites it rests on a form that is shallow in r²SCAN, with a filled level over the conduction edge or within 0.3 eV of it, and half or more of such forms ionised in a larger cell.", "r²SCAN": 1.0, "HSE06": 0.83, "DD-PBE0": 0.52, "HISS": 0.54, "HSE06, relaxed": 0.81}], "agreement": {"margin": 0.08, "all methods": {"on_each_member's_sign": {"agree": 7, "disagree": 0}, "on_each_pair's_order": {"agree": 12, "disagree": 0, "too_close_to_tell": 9}}, "HSE06 against r²SCAN": {"on_each_member's_sign": {"agree": 7, "disagree": 0}, "on_each_pair's_order": {"agree": 14, "disagree": 0, "too_close_to_tell": 7}, "mean_difference": -0.151, "mean_absolute_difference_as_percent_of_the_mean_size": 13.2, "mean_absolute_difference_in_changes_between_members_as_percent_of_their_mean_size": 16.4}, "DD-PBE0 against r²SCAN": {"on_each_member's_sign": {"agree": 7, "disagree": 0}, "on_each_pair's_order": {"agree": 14, "disagree": 0, "too_close_to_tell": 7}, "mean_difference": -0.446, "mean_absolute_difference_as_percent_of_the_mean_size": 38.8, "mean_absolute_difference_in_changes_between_members_as_percent_of_their_mean_size": 27.6}, "HISS against r²SCAN": {"on_each_member's_sign": {"agree": 7, "disagree": 0}, "on_each_pair's_order": {"agree": 13, "disagree": 0, "too_close_to_tell": 8}, "mean_difference": -0.447, "mean_absolute_difference_as_percent_of_the_mean_size": 38.9, "mean_absolute_difference_in_changes_between_members_as_percent_of_their_mean_size": 21.6}, "HSE06, relaxed against r²SCAN": {"on_each_member's_sign": {"agree": 7, "disagree": 0}, "on_each_pair's_order": {"agree": 12, "disagree": 0, "too_close_to_tell": 9}, "mean_difference": -0.193, "mean_absolute_difference_as_percent_of_the_mean_size": 16.8, "mean_absolute_difference_in_changes_between_members_as_percent_of_their_mean_size": 8.2}}}, {"quantity": "the mean over sites of the formation energy at charge +1, in eV", "methods_and_checks": ["Plane-wave PAW DFT, in periodic amorphous cells of about 72 metal atoms that a learned potential quenched and r²SCAN relaxed. r²SCAN found the structures, and the hybrids are single points there. DD-PBE0 has 1/ε∞ of exact exchange, and HISS is a double range-separated hybrid. \"HSE06, relaxed\" is no single point, but has each structure converged again in HSE06. At each charge DFT relaxed starting structures about the site, and for a full shell that stayed there a learned potential proposed more. The lowest form at the site was taken, which needn't be the lowest in the cell. Where hops were searched, it then settled, step by step, into any lower minimum that it reaches with its electrons kept, either over less than 0.2 eV or, if that minimum is no hop away, by a way no higher than its lowest hop. Values are for the settled form unless they say otherwise. H was searched throughout one sphere, of radius 3.5 Å about an O, so its forms lie at different places. At +1 it's a hydroxyl. At −1 it was searched as H⁻ on metal, and separately as a hydroxyl beside two electrons that metals trap within 4.2 Å of the H, and a level takes the lower of those in each method unless it says otherwise. That second search mostly began by drawing two metals together as the O between them made way. It had no learned potential, hops or settling, so how fast its form arises is unknown, and charge 0 wasn't started from it. A formation energy has the Fermi level at the conduction edge, counts O from ½O₂ and H from ½H₂ at rest, and has Kumagai and Oba's correction for a charge's images. A level (q/q′) is the Fermi level at which those charges tie. Levels are counted from the same method's conduction edge in the perfect cell, with its atoms at rest, so a negative one is in the gap and a positive one in the band. A site that has no such form, as one that traps nothing, has no value. Two sites of a cell that give the same values, as where they lead to one form, count once. The methods share their sites, so they can agree on a difference that is only the sites' scatter, and the margin is only about one standard error of a difference. From each method's conduction edge, 29 levels lay on average 0.57 eV higher in r²SCAN than in the RPA with G₀W₀'s edge, and 0.40 higher in HSE06 (19 and 14% of G₀W₀'s gap). DD-PBE0's and HISS's differed from the RPA's by 2 and 5% of it (root mean squares), though their gaps are 17% wider. In a larger sample r²SCAN's offset from the RPA was about 60% greater in Ga₂O₃ than in In-rich films, and HSE06's 35% (from seven and eight levels), so both probably understate a fall in levels with Ga. Shallow forms may ionise in a larger cell, and are commonest in films with little Ga. We found no measured thermodynamic level or formation energy of this defect in an amorphous film, so those and their trends with composition are unchecked. r²SCAN and HSE06 make H a shallow donor in crystalline ZnO, In₂O₃ and β-Ga₂O₃, as H or muonium is observed to be, while DD-PBE0 and HISS put its (+1/−1) level 0.3 eV under β-Ga₂O₃'s conduction edge. In dense amorphous InGaZnO₄ each method makes the lowest H⁺ stabler than the lowest H⁻ up to the conduction edge, in all eight cells, and in HSE06 no neutral atom was stable at any of 58 sites, as measured carriers and muons imply. A hydroxyl beside two trapped electrons, which was searched after that check, is stabler than the cell's lowest H⁺ at the edge in one of them in DD-PBE0 and HISS, and in none in r²SCAN or HSE06. With no bar set, H⁻'s filled level there (at the 50 or so sites where it stood out from the valence band) was on average 27% shallower in HSE06 than a measured state that grows with H but may be OH's, and 3 to 6% deeper in HISS and DD-PBE0. Five of hydrogen's harmonic wavenumbers in crystalline ZnO and In₂O₃ were 5.3% from measured ones in r²SCAN (root mean square, with the stretches' anharmonicity taken out), which just misses our bar of 5%. HSE06's gap of amorphous InGaZnO₄ is 21% under measured ones, and DD-PBE0's and HISS's are 8 to 9% over."], "members": [{"member": "In:Ga:Zn = 1:0:0, cooled at 30 K/ps", "note": "Over 26 of 28 sites, with a standard error of about 0.05.", "r²SCAN": -1.55, "HSE06": -1.42, "DD-PBE0": -1.14, "HISS": -1.06, "HSE06, relaxed": -1.37}, {"member": "In:Ga:Zn = 5:0:1, cooled at 30 K/ps", "note": "Over 28 of 28 sites, with a standard error of about 0.04.", "r²SCAN": -1.44, "HSE06": -1.33, "DD-PBE0": -1.05, "HISS": -1.0, "HSE06, relaxed": -1.28}, {"member": "In:Ga:Zn = 2:0:1, cooled at 30 K/ps", "note": "Over 29 of 32 sites, with a standard error of about 0.04.", "r²SCAN": -1.4, "HSE06": -1.27, "DD-PBE0": -0.99, "HISS": -0.97, "HSE06, relaxed": -1.22}, {"member": "In:Ga:Zn = 1:0:1, cooled at 10 K/ps", "note": "Over 26 of 28 sites, with a standard error of about 0.04.", "r²SCAN": -1.2, "HSE06": -1.07, "DD-PBE0": -0.78, "HISS": -0.74, "HSE06, relaxed": -1.03}, {"member": "In:Ga:Zn = 1:0:2, cooled at 10 K/ps", "note": "Over 25 of 28 sites, with a standard error of about 0.05.", "r²SCAN": -1.16, "HSE06": -1.01, "DD-PBE0": -0.71, "HISS": -0.73, "HSE06, relaxed": -0.97}, {"member": "In:Ga:Zn = 1:0:3, cooled at 30 K/ps", "note": "Over 27 of 28 sites, with a standard error of about 0.05.", "r²SCAN": -1.07, "HSE06": -0.89, "DD-PBE0": -0.58, "HISS": -0.59, "HSE06, relaxed": -0.86}, {"member": "In:Ga:Zn = 1:0:5, cooled at 30 K/ps", "note": "Over 24 of 24 sites, with a standard error of about 0.04.", "r²SCAN": -1.06, "HSE06": -0.91, "DD-PBE0": -0.6, "HISS": -0.65, "HSE06, relaxed": -0.89}], "agreement": {"margin": 0.07, "all methods": {"on_each_member's_sign": {"agree": 7, "disagree": 0}, "on_each_pair's_order": {"agree": 17, "disagree": 0, "too_close_to_tell": 4}}, "HSE06 against r²SCAN": {"on_each_member's_sign": {"agree": 7, "disagree": 0}, "on_each_pair's_order": {"agree": 18, "disagree": 0, "too_close_to_tell": 3}, "mean_difference": 0.14, "mean_absolute_difference_as_percent_of_the_mean_size": 11.0, "mean_absolute_difference_in_changes_between_members_as_percent_of_their_mean_size": 11.0}, "DD-PBE0 against r²SCAN": {"on_each_member's_sign": {"agree": 7, "disagree": 0}, "on_each_pair's_order": {"agree": 18, "disagree": 0, "too_close_to_tell": 3}, "mean_difference": 0.433, "mean_absolute_difference_as_percent_of_the_mean_size": 34.1, "mean_absolute_difference_in_changes_between_members_as_percent_of_their_mean_size": 18.0}, "HISS against r²SCAN": {"on_each_member's_sign": {"agree": 7, "disagree": 0}, "on_each_pair's_order": {"agree": 17, "disagree": 0, "too_close_to_tell": 4}, "mean_difference": 0.449, "mean_absolute_difference_as_percent_of_the_mean_size": 35.4, "mean_absolute_difference_in_changes_between_members_as_percent_of_their_mean_size": 15.1}, "HSE06, relaxed against r²SCAN": {"on_each_member's_sign": {"agree": 7, "disagree": 0}, "on_each_pair's_order": {"agree": 18, "disagree": 0, "too_close_to_tell": 3}, "mean_difference": 0.18, "mean_absolute_difference_as_percent_of_the_mean_size": 14.2, "mean_absolute_difference_in_changes_between_members_as_percent_of_their_mean_size": 8.2}}}, {"quantity": "the mean over sites of the formation energy at charge −1, in eV", "methods_and_checks": ["Plane-wave PAW DFT, in periodic amorphous cells of about 72 metal atoms that a learned potential quenched and r²SCAN relaxed. r²SCAN found the structures, and the hybrids are single points there. DD-PBE0 has 1/ε∞ of exact exchange, and HISS is a double range-separated hybrid. \"HSE06, relaxed\" is no single point, but has each structure converged again in HSE06. At each charge DFT relaxed starting structures about the site, and for a full shell that stayed there a learned potential proposed more. The lowest form at the site was taken, which needn't be the lowest in the cell. Where hops were searched, it then settled, step by step, into any lower minimum that it reaches with its electrons kept, either over less than 0.2 eV or, if that minimum is no hop away, by a way no higher than its lowest hop. Values are for the settled form unless they say otherwise. H was searched throughout one sphere, of radius 3.5 Å about an O, so its forms lie at different places. At +1 it's a hydroxyl. At −1 it was searched as H⁻ on metal, and separately as a hydroxyl beside two electrons that metals trap within 4.2 Å of the H, and a level takes the lower of those in each method unless it says otherwise. That second search mostly began by drawing two metals together as the O between them made way. It had no learned potential, hops or settling, so how fast its form arises is unknown, and charge 0 wasn't started from it. A formation energy has the Fermi level at the conduction edge, counts O from ½O₂ and H from ½H₂ at rest, and has Kumagai and Oba's correction for a charge's images. A level (q/q′) is the Fermi level at which those charges tie. Levels are counted from the same method's conduction edge in the perfect cell, with its atoms at rest, so a negative one is in the gap and a positive one in the band. A site that has no such form, as one that traps nothing, has no value. Two sites of a cell that give the same values, as where they lead to one form, count once. The methods share their sites, so they can agree on a difference that is only the sites' scatter, and the margin is only about one standard error of a difference. From each method's conduction edge, 29 levels lay on average 0.57 eV higher in r²SCAN than in the RPA with G₀W₀'s edge, and 0.40 higher in HSE06 (19 and 14% of G₀W₀'s gap). DD-PBE0's and HISS's differed from the RPA's by 2 and 5% of it (root mean squares), though their gaps are 17% wider. In a larger sample r²SCAN's offset from the RPA was about 60% greater in Ga₂O₃ than in In-rich films, and HSE06's 35% (from seven and eight levels), so both probably understate a fall in levels with Ga. Shallow forms may ionise in a larger cell, and are commonest in films with little Ga. We found no measured thermodynamic level or formation energy of this defect in an amorphous film, so those and their trends with composition are unchecked. r²SCAN and HSE06 make H a shallow donor in crystalline ZnO, In₂O₃ and β-Ga₂O₃, as H or muonium is observed to be, while DD-PBE0 and HISS put its (+1/−1) level 0.3 eV under β-Ga₂O₃'s conduction edge. In dense amorphous InGaZnO₄ each method makes the lowest H⁺ stabler than the lowest H⁻ up to the conduction edge, in all eight cells, and in HSE06 no neutral atom was stable at any of 58 sites, as measured carriers and muons imply. A hydroxyl beside two trapped electrons, which was searched after that check, is stabler than the cell's lowest H⁺ at the edge in one of them in DD-PBE0 and HISS, and in none in r²SCAN or HSE06. With no bar set, H⁻'s filled level there (at the 50 or so sites where it stood out from the valence band) was on average 27% shallower in HSE06 than a measured state that grows with H but may be OH's, and 3 to 6% deeper in HISS and DD-PBE0. Five of hydrogen's harmonic wavenumbers in crystalline ZnO and In₂O₃ were 5.3% from measured ones in r²SCAN (root mean square, with the stretches' anharmonicity taken out), which just misses our bar of 5%. HSE06's gap of amorphous InGaZnO₄ is 21% under measured ones, and DD-PBE0's and HISS's are 8 to 9% over."], "members": [{"member": "In:Ga:Zn = 1:0:0, cooled at 30 K/ps", "note": "Over 25 of 28 sites, with a standard error of about 0.10. At 17 of those 25 sites it rests on a form that is shallow in r²SCAN, with a filled level over the conduction edge or within 0.3 eV of it, and half or more of such forms ionised in a larger cell.", "r²SCAN": 0.94, "HSE06": 0.82, "DD-PBE0": 0.54, "HISS": 0.57, "HSE06, relaxed": 0.77}, {"member": "In:Ga:Zn = 5:0:1, cooled at 30 K/ps", "note": "Over 25 of 28 sites, with a standard error of about 0.09. At 20 of those 25 sites it rests on a form that is shallow in r²SCAN, with a filled level over the conduction edge or within 0.3 eV of it, and half or more of such forms ionised in a larger cell.", "r²SCAN": 1.16, "HSE06": 1.0, "DD-PBE0": 0.73, "HISS": 0.76, "HSE06, relaxed": 0.95}, {"member": "In:Ga:Zn = 2:0:1, cooled at 30 K/ps", "note": "Over 26 of 32 sites, with a standard error of about 0.11. At 17 of those 26 sites it rests on a form that is shallow in r²SCAN, with a filled level over the conduction edge or within 0.3 eV of it, and half or more of such forms ionised in a larger cell.", "r²SCAN": 0.92, "HSE06": 0.76, "DD-PBE0": 0.48, "HISS": 0.5, "HSE06, relaxed": 0.71}, {"member": "In:Ga:Zn = 1:0:1, cooled at 10 K/ps", "note": "Over 26 of 28 sites, with a standard error of about 0.10. At 16 of those 26 sites it rests on a form that is shallow in r²SCAN, with a filled level over the conduction edge or within 0.3 eV of it, and half or more of such forms ionised in a larger cell.", "r²SCAN": 0.93, "HSE06": 0.76, "DD-PBE0": 0.46, "HISS": 0.49, "HSE06, relaxed": 0.71}, {"member": "In:Ga:Zn = 1:0:2, cooled at 10 K/ps", "note": "Over 26 of 28 sites, with a standard error of about 0.08. At 11 of those 26 sites it rests on a form that is shallow in r²SCAN, with a filled level over the conduction edge or within 0.3 eV of it, and half or more of such forms ionised in a larger cell.", "r²SCAN": 1.0, "HSE06": 0.81, "DD-PBE0": 0.51, "HISS": 0.47, "HSE06, relaxed": 0.77}, {"member": "In:Ga:Zn = 1:0:3, cooled at 30 K/ps", "note": "Over 28 of 28 sites, with a standard error of about 0.07. At 17 of those 28 sites it rests on a form that is shallow in r²SCAN, with a filled level over the conduction edge or within 0.3 eV of it, and half or more of such forms ionised in a larger cell.", "r²SCAN": 1.26, "HSE06": 1.12, "DD-PBE0": 0.81, "HISS": 0.81, "HSE06, relaxed": 1.08}, {"member": "In:Ga:Zn = 1:0:5, cooled at 30 K/ps", "note": "Over 23 of 24 sites, with a standard error of about 0.07. At 15 of those 23 sites it rests on a form that is shallow in r²SCAN, with a filled level over the conduction edge or within 0.3 eV of it, and half or more of such forms ionised in a larger cell.", "r²SCAN": 0.94, "HSE06": 0.75, "DD-PBE0": 0.44, "HISS": 0.42, "HSE06, relaxed": 0.73}], "agreement": {"margin": 0.15, "all methods": {"on_each_member's_sign": {"agree": 7, "disagree": 0}, "on_each_pair's_order": {"agree": 10, "disagree": 0, "too_close_to_tell": 11}}, "HSE06 against r²SCAN": {"on_each_member's_sign": {"agree": 7, "disagree": 0}, "on_each_pair's_order": {"agree": 10, "disagree": 0, "too_close_to_tell": 11}, "mean_difference": -0.161, "mean_absolute_difference_as_percent_of_the_mean_size": 15.8, "mean_absolute_difference_in_changes_between_members_as_percent_of_their_mean_size": null}, "DD-PBE0 against r²SCAN": {"on_each_member's_sign": {"agree": 7, "disagree": 0}, "on_each_pair's_order": {"agree": 10, "disagree": 0, "too_close_to_tell": 11}, "mean_difference": -0.454, "mean_absolute_difference_as_percent_of_the_mean_size": 44.5, "mean_absolute_difference_in_changes_between_members_as_percent_of_their_mean_size": null}, "HISS against r²SCAN": {"on_each_member's_sign": {"agree": 7, "disagree": 0}, "on_each_pair's_order": {"agree": 10, "disagree": 0, "too_close_to_tell": 11}, "mean_difference": -0.447, "mean_absolute_difference_as_percent_of_the_mean_size": 43.8, "mean_absolute_difference_in_changes_between_members_as_percent_of_their_mean_size": null}, "HSE06, relaxed against r²SCAN": {"on_each_member's_sign": {"agree": 7, "disagree": 0}, "on_each_pair's_order": {"agree": 10, "disagree": 0, "too_close_to_tell": 11}, "mean_difference": -0.204, "mean_absolute_difference_as_percent_of_the_mean_size": 20.0, "mean_absolute_difference_in_changes_between_members_as_percent_of_their_mean_size": null}}}, {"quantity": "the mean over sites of the highest filled Kohn–Sham level with over 8% on H, where that is near or over the valence edge, at charge −1, from the conduction edge, in eV", "methods_and_checks": ["Plane-wave PAW DFT, in periodic amorphous cells of about 72 metal atoms that a learned potential quenched and r²SCAN relaxed. r²SCAN found the structures, and the hybrids are single points there. DD-PBE0 has 1/ε∞ of exact exchange, and HISS is a double range-separated hybrid. \"HSE06, relaxed\" is no single point, but has each structure converged again in HSE06. At each charge DFT relaxed starting structures about the site, and for a full shell that stayed there a learned potential proposed more. The lowest form at the site was taken, which needn't be the lowest in the cell. Where hops were searched, it then settled, step by step, into any lower minimum that it reaches with its electrons kept, either over less than 0.2 eV or, if that minimum is no hop away, by a way no higher than its lowest hop. Values are for the settled form unless they say otherwise. H was searched throughout one sphere, of radius 3.5 Å about an O, so its forms lie at different places. At +1 it's a hydroxyl. At −1 it was searched as H⁻ on metal, and separately as a hydroxyl beside two electrons that metals trap within 4.2 Å of the H, and a level takes the lower of those in each method unless it says otherwise. That second search mostly began by drawing two metals together as the O between them made way. It had no learned potential, hops or settling, so how fast its form arises is unknown, and charge 0 wasn't started from it. A formation energy has the Fermi level at the conduction edge, counts O from ½O₂ and H from ½H₂ at rest, and has Kumagai and Oba's correction for a charge's images. A level (q/q′) is the Fermi level at which those charges tie. Levels are counted from the same method's conduction edge in the perfect cell, with its atoms at rest, so a negative one is in the gap and a positive one in the band. A site that has no such form, as one that traps nothing, has no value. Two sites of a cell that give the same values, as where they lead to one form, count once. The methods share their sites, so they can agree on a difference that is only the sites' scatter, and the margin is only about one standard error of a difference. From each method's conduction edge, 29 levels lay on average 0.57 eV higher in r²SCAN than in the RPA with G₀W₀'s edge, and 0.40 higher in HSE06 (19 and 14% of G₀W₀'s gap). DD-PBE0's and HISS's differed from the RPA's by 2 and 5% of it (root mean squares), though their gaps are 17% wider. In a larger sample r²SCAN's offset from the RPA was about 60% greater in Ga₂O₃ than in In-rich films, and HSE06's 35% (from seven and eight levels), so both probably understate a fall in levels with Ga. Shallow forms may ionise in a larger cell, and are commonest in films with little Ga. We found no measured thermodynamic level or formation energy of this defect in an amorphous film, so those and their trends with composition are unchecked. r²SCAN and HSE06 make H a shallow donor in crystalline ZnO, In₂O₃ and β-Ga₂O₃, as H or muonium is observed to be, while DD-PBE0 and HISS put its (+1/−1) level 0.3 eV under β-Ga₂O₃'s conduction edge. In dense amorphous InGaZnO₄ each method makes the lowest H⁺ stabler than the lowest H⁻ up to the conduction edge, in all eight cells, and in HSE06 no neutral atom was stable at any of 58 sites, as measured carriers and muons imply. A hydroxyl beside two trapped electrons, which was searched after that check, is stabler than the cell's lowest H⁺ at the edge in one of them in DD-PBE0 and HISS, and in none in r²SCAN or HSE06. With no bar set, H⁻'s filled level there (at the 50 or so sites where it stood out from the valence band) was on average 27% shallower in HSE06 than a measured state that grows with H but may be OH's, and 3 to 6% deeper in HISS and DD-PBE0. Five of hydrogen's harmonic wavenumbers in crystalline ZnO and In₂O₃ were 5.3% from measured ones in r²SCAN (root mean square, with the stretches' anharmonicity taken out), which just misses our bar of 5%. HSE06's gap of amorphous InGaZnO₄ is 21% under measured ones, and DD-PBE0's and HISS's are 8 to 9% over."], "members": [{"member": "In:Ga:Zn = 1:0:0, cooled at 30 K/ps", "note": "Over 22 of 28 sites, with a standard error of about 0.03. It leaves out any site whose level is buried in the valence band in one of these methods, and so may be too shallow.", "r²SCAN": -0.79, "HSE06": -1.55, "DD-PBE0": -2.17, "HISS": -2.33, "HSE06, relaxed": -1.61}, {"member": "In:Ga:Zn = 5:0:1, cooled at 30 K/ps", "note": "Over 21 of 28 sites, with a standard error of about 0.04. It leaves out any site whose level is buried in the valence band in one of these methods, and so may be too shallow.", "HSE06": -1.51, "DD-PBE0": -2.14, "HISS": -2.3, "HSE06, relaxed": -1.59}, {"member": "In:Ga:Zn = 2:0:1, cooled at 30 K/ps", "note": "Over 24 of 32 sites, with a standard error of about 0.05. It leaves out any site whose level is buried in the valence band in one of these methods, and so may be too shallow. At 1 of those 24 sites it rests on a form that is shallow in r²SCAN, with a filled level over the conduction edge or within 0.3 eV of it, and half or more of such forms ionised in a larger cell.", "HISS": -2.36, "HSE06, relaxed": -1.62}, {"member": "In:Ga:Zn = 1:0:1, cooled at 10 K/ps", "note": "Over 19 of 28 sites, with a standard error of about 0.04. It leaves out any site whose level is buried in the valence band in one of these methods, and so may be too shallow. At 1 of those 19 sites it rests on a form that is shallow in r²SCAN, with a filled level over the conduction edge or within 0.3 eV of it, and half or more of such forms ionised in a larger cell.", "r²SCAN": -0.63, "HSE06": -1.52, "DD-PBE0": -2.18, "HISS": -2.3, "HSE06, relaxed": -1.58}, {"member": "In:Ga:Zn = 1:0:2, cooled at 10 K/ps", "note": "Over 23 of 28 sites, with a standard error of about 0.06. It leaves out any site whose level is buried in the valence band in one of these methods, and so may be too shallow. At 2 of those 23 sites it rests on a form that is shallow in r²SCAN, with a filled level over the conduction edge or within 0.3 eV of it, and half or more of such forms ionised in a larger cell.", "HSE06": -1.58, "DD-PBE0": -2.25, "HISS": -2.37, "HSE06, relaxed": -1.64}, {"member": "In:Ga:Zn = 1:0:3, cooled at 30 K/ps", "note": "Over 23 of 28 sites, with a standard error of about 0.05. It leaves out any site whose level is buried in the valence band in one of these methods, and so may be too shallow. At 1 of those 23 sites it rests on a form that is shallow in r²SCAN, with a filled level over the conduction edge or within 0.3 eV of it, and half or more of such forms ionised in a larger cell.", "HSE06": -1.57, "DD-PBE0": -2.27, "HISS": -2.36, "HSE06, relaxed": -1.62}, {"member": "In:Ga:Zn = 1:0:5, cooled at 30 K/ps", "note": "Over 18 of 24 sites, with a standard error of about 0.05. It leaves out any site whose level is buried in the valence band in one of these methods, and so may be too shallow.", "HSE06": -1.64, "DD-PBE0": -2.35, "HISS": -2.45, "HSE06, relaxed": -1.67}], "agreement": {"margin": 0.08, "all methods": {"on_each_member's_sign": {"agree": 7, "disagree": 0}, "on_each_pair's_order": {"agree": 1, "disagree": 0, "too_close_to_tell": 20}}, "HSE06, relaxed against HISS": {"on_each_member's_sign": {"agree": 7, "disagree": 0}, "on_each_pair's_order": {"agree": 1, "disagree": 0, "too_close_to_tell": 20}, "mean_difference": 0.734, "mean_absolute_difference_as_percent_of_the_mean_size": 31.2, "mean_absolute_difference_in_changes_between_members_as_percent_of_their_mean_size": null}, "HSE06 against HISS": {"on_each_member's_sign": {"agree": 6, "disagree": 0}, "on_each_pair's_order": {"agree": 3, "disagree": 0, "too_close_to_tell": 12}, "mean_difference": 0.79, "mean_absolute_difference_as_percent_of_the_mean_size": 33.6, "mean_absolute_difference_in_changes_between_members_as_percent_of_their_mean_size": null}, "DD-PBE0 against HISS": {"on_each_member's_sign": {"agree": 6, "disagree": 0}, "on_each_pair's_order": {"agree": 3, "disagree": 0, "too_close_to_tell": 12}, "mean_difference": 0.125, "mean_absolute_difference_as_percent_of_the_mean_size": 5.3, "mean_absolute_difference_in_changes_between_members_as_percent_of_their_mean_size": null}, "r²SCAN against HISS": {"on_each_member's_sign": {"agree": 2, "disagree": 0}, "on_each_pair's_order": {"agree": 0, "disagree": 0, "too_close_to_tell": 1}, "mean_difference": 1.6, "mean_absolute_difference_as_percent_of_the_mean_size": 69.3, "mean_absolute_difference_in_changes_between_members_as_percent_of_their_mean_size": null}}}, {"quantity": "the mean over sites of the trapped electrons' Kohn–Sham level, where it's the highest filled one, at charge −1, from the conduction edge, in eV", "methods_and_checks": ["Plane-wave PAW DFT, in periodic amorphous cells of about 72 metal atoms that a learned potential quenched and r²SCAN relaxed. r²SCAN found the structures, and the hybrids are single points there. DD-PBE0 has 1/ε∞ of exact exchange, and HISS is a double range-separated hybrid. \"HSE06, relaxed\" is no single point, but has each structure converged again in HSE06. At each charge DFT relaxed starting structures about the site, and for a full shell that stayed there a learned potential proposed more. The lowest form at the site was taken, which needn't be the lowest in the cell. Where hops were searched, it then settled, step by step, into any lower minimum that it reaches with its electrons kept, either over less than 0.2 eV or, if that minimum is no hop away, by a way no higher than its lowest hop. Values are for the settled form unless they say otherwise. H was searched throughout one sphere, of radius 3.5 Å about an O, so its forms lie at different places. At +1 it's a hydroxyl. At −1 it was searched as H⁻ on metal, and separately as a hydroxyl beside two electrons that metals trap within 4.2 Å of the H, and a level takes the lower of those in each method unless it says otherwise. That second search mostly began by drawing two metals together as the O between them made way. It had no learned potential, hops or settling, so how fast its form arises is unknown, and charge 0 wasn't started from it. A formation energy has the Fermi level at the conduction edge, counts O from ½O₂ and H from ½H₂ at rest, and has Kumagai and Oba's correction for a charge's images. A level (q/q′) is the Fermi level at which those charges tie. Levels are counted from the same method's conduction edge in the perfect cell, with its atoms at rest, so a negative one is in the gap and a positive one in the band. A site that has no such form, as one that traps nothing, has no value. Two sites of a cell that give the same values, as where they lead to one form, count once. The methods share their sites, so they can agree on a difference that is only the sites' scatter, and the margin is only about one standard error of a difference. From each method's conduction edge, 29 levels lay on average 0.57 eV higher in r²SCAN than in the RPA with G₀W₀'s edge, and 0.40 higher in HSE06 (19 and 14% of G₀W₀'s gap). DD-PBE0's and HISS's differed from the RPA's by 2 and 5% of it (root mean squares), though their gaps are 17% wider. In a larger sample r²SCAN's offset from the RPA was about 60% greater in Ga₂O₃ than in In-rich films, and HSE06's 35% (from seven and eight levels), so both probably understate a fall in levels with Ga. Shallow forms may ionise in a larger cell, and are commonest in films with little Ga. We found no measured thermodynamic level or formation energy of this defect in an amorphous film, so those and their trends with composition are unchecked. r²SCAN and HSE06 make H a shallow donor in crystalline ZnO, In₂O₃ and β-Ga₂O₃, as H or muonium is observed to be, while DD-PBE0 and HISS put its (+1/−1) level 0.3 eV under β-Ga₂O₃'s conduction edge. In dense amorphous InGaZnO₄ each method makes the lowest H⁺ stabler than the lowest H⁻ up to the conduction edge, in all eight cells, and in HSE06 no neutral atom was stable at any of 58 sites, as measured carriers and muons imply. A hydroxyl beside two trapped electrons, which was searched after that check, is stabler than the cell's lowest H⁺ at the edge in one of them in DD-PBE0 and HISS, and in none in r²SCAN or HSE06. With no bar set, H⁻'s filled level there (at the 50 or so sites where it stood out from the valence band) was on average 27% shallower in HSE06 than a measured state that grows with H but may be OH's, and 3 to 6% deeper in HISS and DD-PBE0. Five of hydrogen's harmonic wavenumbers in crystalline ZnO and In₂O₃ were 5.3% from measured ones in r²SCAN (root mean square, with the stretches' anharmonicity taken out), which just misses our bar of 5%. HSE06's gap of amorphous InGaZnO₄ is 21% under measured ones, and DD-PBE0's and HISS's are 8 to 9% over."], "members": [{"member": "In:Ga:Zn = 1:0:0, cooled at 30 K/ps", "note": "Over 25 of 28 sites, with a standard error of about 0.07. It leaves out any site whose level is buried in the valence band in one of these methods, and so may be too shallow. At 19 of those 25 sites it rests on a form that is shallow in r²SCAN, with a filled level over the conduction edge or within 0.3 eV of it, and half or more of such forms ionised in a larger cell.", "r²SCAN": -0.06, "HSE06": -0.5, "DD-PBE0": -1.09, "HISS": -0.94, "HSE06, relaxed": -0.67}, {"member": "In:Ga:Zn = 5:0:1, cooled at 30 K/ps", "note": "Over 24 of 28 sites, with a standard error of about 0.05. It leaves out any site whose level is buried in the valence band in one of these methods, and so may be too shallow. At 22 of those 24 sites it rests on a form that is shallow in r²SCAN, with a filled level over the conduction edge or within 0.3 eV of it, and half or more of such forms ionised in a larger cell.", "r²SCAN": 0.0, "HSE06": -0.45, "DD-PBE0": -1.04, "HISS": -0.87, "HSE06, relaxed": -0.63}, {"member": "In:Ga:Zn = 2:0:1, cooled at 30 K/ps", "note": "Over 27 of 32 sites, with a standard error of about 0.07. It leaves out any site whose level is buried in the valence band in one of these methods, and so may be too shallow. At 22 of those 27 sites it rests on a form that is shallow in r²SCAN, with a filled level over the conduction edge or within 0.3 eV of it, and half or more of such forms ionised in a larger cell.", "r²SCAN": -0.02, "HSE06": -0.48, "DD-PBE0": -1.09, "HISS": -0.9, "HSE06, relaxed": -0.66}, {"member": "In:Ga:Zn = 1:0:1, cooled at 10 K/ps", "note": "Over 26 of 28 sites, with a standard error of about 0.07. It leaves out any site whose level is buried in the valence band in one of these methods, and so may be too shallow. At 18 of those 26 sites it rests on a form that is shallow in r²SCAN, with a filled level over the conduction edge or within 0.3 eV of it, and half or more of such forms ionised in a larger cell.", "r²SCAN": -0.1, "HSE06": -0.61, "DD-PBE0": -1.24, "HISS": -1.07, "HSE06, relaxed": -0.72}, {"member": "In:Ga:Zn = 1:0:2, cooled at 10 K/ps", "note": "Over 26 of 28 sites, with a standard error of about 0.09. It leaves out any site whose level is buried in the valence band in one of these methods, and so may be too shallow. At 19 of those 26 sites it rests on a form that is shallow in r²SCAN, with a filled level over the conduction edge or within 0.3 eV of it, and half or more of such forms ionised in a larger cell.", "r²SCAN": -0.08, "HSE06": -0.62, "DD-PBE0": -1.26, "HISS": -1.08, "HSE06, relaxed": -0.75}, {"member": "In:Ga:Zn = 1:0:3, cooled at 30 K/ps", "note": "Over 28 of 28 sites, with a standard error of about 0.08. It leaves out any site whose level is buried in the valence band in one of these methods, and so may be too shallow. At 26 of those 28 sites it rests on a form that is shallow in r²SCAN, with a filled level over the conduction edge or within 0.3 eV of it, and half or more of such forms ionised in a larger cell.", "r²SCAN": 0.1, "HSE06": -0.4, "DD-PBE0": -1.05, "HISS": -0.8, "HSE06, relaxed": -0.56}, {"member": "In:Ga:Zn = 1:0:5, cooled at 30 K/ps", "note": "Over 24 of 24 sites, with a standard error of about 0.07. It leaves out any site whose level is buried in the valence band in one of these methods, and so may be too shallow. At 21 of those 24 sites it rests on a form that is shallow in r²SCAN, with a filled level over the conduction edge or within 0.3 eV of it, and half or more of such forms ionised in a larger cell.", "r²SCAN": 0.01, "HSE06": -0.56, "DD-PBE0": -1.22, "HISS": -1.01, "HSE06, relaxed": -0.64}], "agreement": {"margin": 0.13, "all methods": {"on_each_member's_sign": {"agree": 0, "disagree": 0, "too_close_to_tell": 7}, "on_each_pair's_order": {"agree": 2, "disagree": 0, "too_close_to_tell": 19}}, "HSE06 against r²SCAN": {"on_each_member's_sign": {"agree": 0, "disagree": 0, "too_close_to_tell": 7}, "on_each_pair's_order": {"agree": 2, "disagree": 0, "too_close_to_tell": 19}, "mean_difference": -0.496, "mean_absolute_difference_as_percent_of_the_mean_size": null, "mean_absolute_difference_in_changes_between_members_as_percent_of_their_mean_size": null}, "DD-PBE0 against r²SCAN": {"on_each_member's_sign": {"agree": 0, "disagree": 0, "too_close_to_tell": 7}, "on_each_pair's_order": {"agree": 2, "disagree": 0, "too_close_to_tell": 19}, "mean_difference": -1.12, "mean_absolute_difference_as_percent_of_the_mean_size": null, "mean_absolute_difference_in_changes_between_members_as_percent_of_their_mean_size": null}, "HISS against r²SCAN": {"on_each_member's_sign": {"agree": 0, "disagree": 0, "too_close_to_tell": 7}, "on_each_pair's_order": {"agree": 3, "disagree": 0, "too_close_to_tell": 18}, "mean_difference": -0.931, "mean_absolute_difference_as_percent_of_the_mean_size": null, "mean_absolute_difference_in_changes_between_members_as_percent_of_their_mean_size": null}, "HSE06, relaxed against r²SCAN": {"on_each_member's_sign": {"agree": 0, "disagree": 0, "too_close_to_tell": 7}, "on_each_pair's_order": {"agree": 2, "disagree": 0, "too_close_to_tell": 19}, "mean_difference": -0.64, "mean_absolute_difference_as_percent_of_the_mean_size": null, "mean_absolute_difference_in_changes_between_members_as_percent_of_their_mean_size": null}}}, {"quantity": "the mean over sites of the level (+1/−1) from the conduction edge with H⁻ alone at −1, in eV", "methods_and_checks": ["Plane-wave PAW DFT, in periodic amorphous cells of about 72 metal atoms that a learned potential quenched and r²SCAN relaxed. r²SCAN found the structures, and the hybrids are single points there. DD-PBE0 has 1/ε∞ of exact exchange, and HISS is a double range-separated hybrid. \"HSE06, relaxed\" is no single point, but has each structure converged again in HSE06. At each charge DFT relaxed starting structures about the site, and for a full shell that stayed there a learned potential proposed more. The lowest form at the site was taken, which needn't be the lowest in the cell. Where hops were searched, it then settled, step by step, into any lower minimum that it reaches with its electrons kept, either over less than 0.2 eV or, if that minimum is no hop away, by a way no higher than its lowest hop. Values are for the settled form unless they say otherwise. H was searched throughout one sphere, of radius 3.5 Å about an O, so its forms lie at different places. At +1 it's a hydroxyl. At −1 it was searched as H⁻ on metal, and separately as a hydroxyl beside two electrons that metals trap within 4.2 Å of the H, and a level takes the lower of those in each method unless it says otherwise. That second search mostly began by drawing two metals together as the O between them made way. It had no learned potential, hops or settling, so how fast its form arises is unknown, and charge 0 wasn't started from it. A formation energy has the Fermi level at the conduction edge, counts O from ½O₂ and H from ½H₂ at rest, and has Kumagai and Oba's correction for a charge's images. A level (q/q′) is the Fermi level at which those charges tie. Levels are counted from the same method's conduction edge in the perfect cell, with its atoms at rest, so a negative one is in the gap and a positive one in the band. A site that has no such form, as one that traps nothing, has no value. Two sites of a cell that give the same values, as where they lead to one form, count once. The methods share their sites, so they can agree on a difference that is only the sites' scatter, and the margin is only about one standard error of a difference. From each method's conduction edge, 29 levels lay on average 0.57 eV higher in r²SCAN than in the RPA with G₀W₀'s edge, and 0.40 higher in HSE06 (19 and 14% of G₀W₀'s gap). DD-PBE0's and HISS's differed from the RPA's by 2 and 5% of it (root mean squares), though their gaps are 17% wider. In a larger sample r²SCAN's offset from the RPA was about 60% greater in Ga₂O₃ than in In-rich films, and HSE06's 35% (from seven and eight levels), so both probably understate a fall in levels with Ga. Shallow forms may ionise in a larger cell, and are commonest in films with little Ga. We found no measured thermodynamic level or formation energy of this defect in an amorphous film, so those and their trends with composition are unchecked. r²SCAN and HSE06 make H a shallow donor in crystalline ZnO, In₂O₃ and β-Ga₂O₃, as H or muonium is observed to be, while DD-PBE0 and HISS put its (+1/−1) level 0.3 eV under β-Ga₂O₃'s conduction edge. In dense amorphous InGaZnO₄ each method makes the lowest H⁺ stabler than the lowest H⁻ up to the conduction edge, in all eight cells, and in HSE06 no neutral atom was stable at any of 58 sites, as measured carriers and muons imply. A hydroxyl beside two trapped electrons, which was searched after that check, is stabler than the cell's lowest H⁺ at the edge in one of them in DD-PBE0 and HISS, and in none in r²SCAN or HSE06. With no bar set, H⁻'s filled level there (at the 50 or so sites where it stood out from the valence band) was on average 27% shallower in HSE06 than a measured state that grows with H but may be OH's, and 3 to 6% deeper in HISS and DD-PBE0. Five of hydrogen's harmonic wavenumbers in crystalline ZnO and In₂O₃ were 5.3% from measured ones in r²SCAN (root mean square, with the stretches' anharmonicity taken out), which just misses our bar of 5%. HSE06's gap of amorphous InGaZnO₄ is 21% under measured ones, and DD-PBE0's and HISS's are 8 to 9% over."], "members": [{"member": "In:Ga:Zn = 1:0:0, cooled at 30 K/ps", "note": "Over 25 of 28 sites, with a standard error of about 0.04.", "r²SCAN": 1.58, "HSE06": 1.46, "DD-PBE0": 1.18, "HISS": 1.07, "HSE06, relaxed": 1.42}, {"member": "In:Ga:Zn = 5:0:1, cooled at 30 K/ps", "note": "Over 26 of 28 sites, with a standard error of about 0.04.", "r²SCAN": 1.52, "HSE06": 1.4, "DD-PBE0": 1.12, "HISS": 1.03, "HSE06, relaxed": 1.35}, {"member": "In:Ga:Zn = 2:0:1, cooled at 30 K/ps", "note": "Over 28 of 32 sites, with a standard error of about 0.04. At 1 of those 28 sites it rests on a form that is shallow in r²SCAN, with a filled level over the conduction edge or within 0.3 eV of it, and half or more of such forms ionised in a larger cell.", "r²SCAN": 1.46, "HSE06": 1.35, "DD-PBE0": 1.06, "HISS": 1.0, "HSE06, relaxed": 1.3}, {"member": "In:Ga:Zn = 1:0:1, cooled at 10 K/ps", "note": "Over 26 of 28 sites, with a standard error of about 0.04. At 1 of those 26 sites it rests on a form that is shallow in r²SCAN, with a filled level over the conduction edge or within 0.3 eV of it, and half or more of such forms ionised in a larger cell.", "r²SCAN": 1.33, "HSE06": 1.21, "DD-PBE0": 0.91, "HISS": 0.87, "HSE06, relaxed": 1.17}, {"member": "In:Ga:Zn = 1:0:2, cooled at 10 K/ps", "note": "Over 26 of 28 sites, with a standard error of about 0.03. At 2 of those 26 sites it rests on a form that is shallow in r²SCAN, with a filled level over the conduction edge or within 0.3 eV of it, and half or more of such forms ionised in a larger cell.", "r²SCAN": 1.29, "HSE06": 1.14, "DD-PBE0": 0.84, "HISS": 0.79, "HSE06, relaxed": 1.11}, {"member": "In:Ga:Zn = 1:0:3, cooled at 30 K/ps", "note": "Over 27 of 28 sites, with a standard error of about 0.03. At 1 of those 27 sites it rests on a form that is shallow in r²SCAN, with a filled level over the conduction edge or within 0.3 eV of it, and half or more of such forms ionised in a larger cell.", "r²SCAN": 1.28, "HSE06": 1.13, "DD-PBE0": 0.82, "HISS": 0.78, "HSE06, relaxed": 1.1}, {"member": "In:Ga:Zn = 1:0:5, cooled at 30 K/ps", "note": "Over 23 of 24 sites, with a standard error of about 0.05.", "r²SCAN": 1.15, "HSE06": 0.99, "DD-PBE0": 0.67, "HISS": 0.64, "HSE06, relaxed": 0.97}], "agreement": {"margin": 0.07, "all methods": {"on_each_member's_sign": {"agree": 7, "disagree": 0}, "on_each_pair's_order": {"agree": 15, "disagree": 0, "too_close_to_tell": 6}}, "HSE06 against r²SCAN": {"on_each_member's_sign": {"agree": 7, "disagree": 0}, "on_each_pair's_order": {"agree": 16, "disagree": 0, "too_close_to_tell": 5}, "mean_difference": -0.133, "mean_absolute_difference_as_percent_of_the_mean_size": 9.7, "mean_absolute_difference_in_changes_between_members_as_percent_of_their_mean_size": 12.4}, "DD-PBE0 against r²SCAN": {"on_each_member's_sign": {"agree": 7, "disagree": 0}, "on_each_pair's_order": {"agree": 16, "disagree": 0, "too_close_to_tell": 5}, "mean_difference": -0.43, "mean_absolute_difference_as_percent_of_the_mean_size": 31.3, "mean_absolute_difference_in_changes_between_members_as_percent_of_their_mean_size": 21.1}, "HISS against r²SCAN": {"on_each_member's_sign": {"agree": 7, "disagree": 0}, "on_each_pair's_order": {"agree": 15, "disagree": 0, "too_close_to_tell": 6}, "mean_difference": -0.49, "mean_absolute_difference_as_percent_of_the_mean_size": 35.7, "mean_absolute_difference_in_changes_between_members_as_percent_of_their_mean_size": 13.4}, "HSE06, relaxed against r²SCAN": {"on_each_member's_sign": {"agree": 7, "disagree": 0}, "on_each_pair's_order": {"agree": 16, "disagree": 0, "too_close_to_tell": 5}, "mean_difference": -0.17, "mean_absolute_difference_as_percent_of_the_mean_size": 12.4, "mean_absolute_difference_in_changes_between_members_as_percent_of_their_mean_size": 6.2}}}, {"quantity": "the mean over sites of the formation energy at charge −1 with H⁻ alone, in eV", "methods_and_checks": ["Plane-wave PAW DFT, in periodic amorphous cells of about 72 metal atoms that a learned potential quenched and r²SCAN relaxed. r²SCAN found the structures, and the hybrids are single points there. DD-PBE0 has 1/ε∞ of exact exchange, and HISS is a double range-separated hybrid. \"HSE06, relaxed\" is no single point, but has each structure converged again in HSE06. At each charge DFT relaxed starting structures about the site, and for a full shell that stayed there a learned potential proposed more. The lowest form at the site was taken, which needn't be the lowest in the cell. Where hops were searched, it then settled, step by step, into any lower minimum that it reaches with its electrons kept, either over less than 0.2 eV or, if that minimum is no hop away, by a way no higher than its lowest hop. Values are for the settled form unless they say otherwise. H was searched throughout one sphere, of radius 3.5 Å about an O, so its forms lie at different places. At +1 it's a hydroxyl. At −1 it was searched as H⁻ on metal, and separately as a hydroxyl beside two electrons that metals trap within 4.2 Å of the H, and a level takes the lower of those in each method unless it says otherwise. That second search mostly began by drawing two metals together as the O between them made way. It had no learned potential, hops or settling, so how fast its form arises is unknown, and charge 0 wasn't started from it. A formation energy has the Fermi level at the conduction edge, counts O from ½O₂ and H from ½H₂ at rest, and has Kumagai and Oba's correction for a charge's images. A level (q/q′) is the Fermi level at which those charges tie. Levels are counted from the same method's conduction edge in the perfect cell, with its atoms at rest, so a negative one is in the gap and a positive one in the band. A site that has no such form, as one that traps nothing, has no value. Two sites of a cell that give the same values, as where they lead to one form, count once. The methods share their sites, so they can agree on a difference that is only the sites' scatter, and the margin is only about one standard error of a difference. From each method's conduction edge, 29 levels lay on average 0.57 eV higher in r²SCAN than in the RPA with G₀W₀'s edge, and 0.40 higher in HSE06 (19 and 14% of G₀W₀'s gap). DD-PBE0's and HISS's differed from the RPA's by 2 and 5% of it (root mean squares), though their gaps are 17% wider. In a larger sample r²SCAN's offset from the RPA was about 60% greater in Ga₂O₃ than in In-rich films, and HSE06's 35% (from seven and eight levels), so both probably understate a fall in levels with Ga. Shallow forms may ionise in a larger cell, and are commonest in films with little Ga. We found no measured thermodynamic level or formation energy of this defect in an amorphous film, so those and their trends with composition are unchecked. r²SCAN and HSE06 make H a shallow donor in crystalline ZnO, In₂O₃ and β-Ga₂O₃, as H or muonium is observed to be, while DD-PBE0 and HISS put its (+1/−1) level 0.3 eV under β-Ga₂O₃'s conduction edge. In dense amorphous InGaZnO₄ each method makes the lowest H⁺ stabler than the lowest H⁻ up to the conduction edge, in all eight cells, and in HSE06 no neutral atom was stable at any of 58 sites, as measured carriers and muons imply. A hydroxyl beside two trapped electrons, which was searched after that check, is stabler than the cell's lowest H⁺ at the edge in one of them in DD-PBE0 and HISS, and in none in r²SCAN or HSE06. With no bar set, H⁻'s filled level there (at the 50 or so sites where it stood out from the valence band) was on average 27% shallower in HSE06 than a measured state that grows with H but may be OH's, and 3 to 6% deeper in HISS and DD-PBE0. Five of hydrogen's harmonic wavenumbers in crystalline ZnO and In₂O₃ were 5.3% from measured ones in r²SCAN (root mean square, with the stretches' anharmonicity taken out), which just misses our bar of 5%. HSE06's gap of amorphous InGaZnO₄ is 21% under measured ones, and DD-PBE0's and HISS's are 8 to 9% over."], "members": [{"member": "In:Ga:Zn = 1:0:0, cooled at 30 K/ps", "note": "Over 26 of 28 sites, with a standard error of about 0.06.", "r²SCAN": 1.63, "HSE06": 1.51, "DD-PBE0": 1.23, "HISS": 1.1, "HSE06, relaxed": 1.48}, {"member": "In:Ga:Zn = 5:0:1, cooled at 30 K/ps", "note": "Over 26 of 28 sites, with a standard error of about 0.08.", "r²SCAN": 1.61, "HSE06": 1.49, "DD-PBE0": 1.2, "HISS": 1.08, "HSE06, relaxed": 1.44}, {"member": "In:Ga:Zn = 2:0:1, cooled at 30 K/ps", "note": "Over 30 of 32 sites, with a standard error of about 0.07. At 1 of those 30 sites it rests on a form that is shallow in r²SCAN, with a filled level over the conduction edge or within 0.3 eV of it, and half or more of such forms ionised in a larger cell.", "r²SCAN": 1.49, "HSE06": 1.39, "DD-PBE0": 1.1, "HISS": 1.0, "HSE06, relaxed": 1.35}, {"member": "In:Ga:Zn = 1:0:1, cooled at 10 K/ps", "note": "Over 27 of 28 sites, with a standard error of about 0.07. At 1 of those 27 sites it rests on a form that is shallow in r²SCAN, with a filled level over the conduction edge or within 0.3 eV of it, and half or more of such forms ionised in a larger cell.", "r²SCAN": 1.44, "HSE06": 1.34, "DD-PBE0": 1.03, "HISS": 0.98, "HSE06, relaxed": 1.29}, {"member": "In:Ga:Zn = 1:0:2, cooled at 10 K/ps", "note": "Over 26 of 28 sites, with a standard error of about 0.07. At 2 of those 26 sites it rests on a form that is shallow in r²SCAN, with a filled level over the conduction edge or within 0.3 eV of it, and half or more of such forms ionised in a larger cell.", "r²SCAN": 1.41, "HSE06": 1.26, "DD-PBE0": 0.95, "HISS": 0.83, "HSE06, relaxed": 1.23}, {"member": "In:Ga:Zn = 1:0:3, cooled at 30 K/ps", "note": "Over 27 of 28 sites, with a standard error of about 0.04. At 1 of those 27 sites it rests on a form that is shallow in r²SCAN, with a filled level over the conduction edge or within 0.3 eV of it, and half or more of such forms ionised in a larger cell.", "r²SCAN": 1.49, "HSE06": 1.36, "DD-PBE0": 1.04, "HISS": 0.97, "HSE06, relaxed": 1.33}, {"member": "In:Ga:Zn = 1:0:5, cooled at 30 K/ps", "note": "Over 22 of 24 sites, with a standard error of about 0.07.", "r²SCAN": 1.24, "HSE06": 1.08, "DD-PBE0": 0.76, "HISS": 0.64, "HSE06, relaxed": 1.06}], "agreement": {"margin": 0.11, "all methods": {"on_each_member's_sign": {"agree": 7, "disagree": 0}, "on_each_pair's_order": {"agree": 10, "disagree": 0, "too_close_to_tell": 11}}, "HSE06 against r²SCAN": {"on_each_member's_sign": {"agree": 7, "disagree": 0}, "on_each_pair's_order": {"agree": 13, "disagree": 0, "too_close_to_tell": 8}, "mean_difference": -0.126, "mean_absolute_difference_as_percent_of_the_mean_size": 8.5, "mean_absolute_difference_in_changes_between_members_as_percent_of_their_mean_size": 17.9}, "DD-PBE0 against r²SCAN": {"on_each_member's_sign": {"agree": 7, "disagree": 0}, "on_each_pair's_order": {"agree": 13, "disagree": 0, "too_close_to_tell": 8}, "mean_difference": -0.429, "mean_absolute_difference_as_percent_of_the_mean_size": 29.1, "mean_absolute_difference_in_changes_between_members_as_percent_of_their_mean_size": 26.5}, "HISS against r²SCAN": {"on_each_member's_sign": {"agree": 7, "disagree": 0}, "on_each_pair's_order": {"agree": 10, "disagree": 0, "too_close_to_tell": 11}, "mean_difference": -0.53, "mean_absolute_difference_as_percent_of_the_mean_size": 36.0, "mean_absolute_difference_in_changes_between_members_as_percent_of_their_mean_size": 37.7}, "HSE06, relaxed against r²SCAN": {"on_each_member's_sign": {"agree": 7, "disagree": 0}, "on_each_pair's_order": {"agree": 12, "disagree": 0, "too_close_to_tell": 9}, "mean_difference": -0.161, "mean_absolute_difference_as_percent_of_the_mean_size": 11.0, "mean_absolute_difference_in_changes_between_members_as_percent_of_their_mean_size": 12.3}}}, {"quantity": "the mean over sites of the energy at charge −1 of the hydroxyl beside trapped electrons, over H⁻'s, in eV", "methods_and_checks": ["Plane-wave PAW DFT, in periodic amorphous cells of about 72 metal atoms that a learned potential quenched and r²SCAN relaxed. r²SCAN found the structures, and the hybrids are single points there. DD-PBE0 has 1/ε∞ of exact exchange, and HISS is a double range-separated hybrid. \"HSE06, relaxed\" is no single point, but has each structure converged again in HSE06. At each charge DFT relaxed starting structures about the site, and for a full shell that stayed there a learned potential proposed more. The lowest form at the site was taken, which needn't be the lowest in the cell. Where hops were searched, it then settled, step by step, into any lower minimum that it reaches with its electrons kept, either over less than 0.2 eV or, if that minimum is no hop away, by a way no higher than its lowest hop. Values are for the settled form unless they say otherwise. H was searched throughout one sphere, of radius 3.5 Å about an O, so its forms lie at different places. At +1 it's a hydroxyl. At −1 it was searched as H⁻ on metal, and separately as a hydroxyl beside two electrons that metals trap within 4.2 Å of the H, and a level takes the lower of those in each method unless it says otherwise. That second search mostly began by drawing two metals together as the O between them made way. It had no learned potential, hops or settling, so how fast its form arises is unknown, and charge 0 wasn't started from it. A formation energy has the Fermi level at the conduction edge, counts O from ½O₂ and H from ½H₂ at rest, and has Kumagai and Oba's correction for a charge's images. A level (q/q′) is the Fermi level at which those charges tie. Levels are counted from the same method's conduction edge in the perfect cell, with its atoms at rest, so a negative one is in the gap and a positive one in the band. A site that has no such form, as one that traps nothing, has no value. Two sites of a cell that give the same values, as where they lead to one form, count once. The methods share their sites, so they can agree on a difference that is only the sites' scatter, and the margin is only about one standard error of a difference. From each method's conduction edge, 29 levels lay on average 0.57 eV higher in r²SCAN than in the RPA with G₀W₀'s edge, and 0.40 higher in HSE06 (19 and 14% of G₀W₀'s gap). DD-PBE0's and HISS's differed from the RPA's by 2 and 5% of it (root mean squares), though their gaps are 17% wider. In a larger sample r²SCAN's offset from the RPA was about 60% greater in Ga₂O₃ than in In-rich films, and HSE06's 35% (from seven and eight levels), so both probably understate a fall in levels with Ga. Shallow forms may ionise in a larger cell, and are commonest in films with little Ga. We found no measured thermodynamic level or formation energy of this defect in an amorphous film, so those and their trends with composition are unchecked. r²SCAN and HSE06 make H a shallow donor in crystalline ZnO, In₂O₃ and β-Ga₂O₃, as H or muonium is observed to be, while DD-PBE0 and HISS put its (+1/−1) level 0.3 eV under β-Ga₂O₃'s conduction edge. In dense amorphous InGaZnO₄ each method makes the lowest H⁺ stabler than the lowest H⁻ up to the conduction edge, in all eight cells, and in HSE06 no neutral atom was stable at any of 58 sites, as measured carriers and muons imply. A hydroxyl beside two trapped electrons, which was searched after that check, is stabler than the cell's lowest H⁺ at the edge in one of them in DD-PBE0 and HISS, and in none in r²SCAN or HSE06. With no bar set, H⁻'s filled level there (at the 50 or so sites where it stood out from the valence band) was on average 27% shallower in HSE06 than a measured state that grows with H but may be OH's, and 3 to 6% deeper in HISS and DD-PBE0. Five of hydrogen's harmonic wavenumbers in crystalline ZnO and In₂O₃ were 5.3% from measured ones in r²SCAN (root mean square, with the stretches' anharmonicity taken out), which just misses our bar of 5%. HSE06's gap of amorphous InGaZnO₄ is 21% under measured ones, and DD-PBE0's and HISS's are 8 to 9% over."], "members": [{"member": "In:Ga:Zn = 1:0:0, cooled at 30 K/ps", "note": "Over 24 of 28 sites, with a standard error of about 0.10. At 18 of those 24 sites it rests on a form that is shallow in r²SCAN, with a filled level over the conduction edge or within 0.3 eV of it, and half or more of such forms ionised in a larger cell.", "r²SCAN": -0.66, "HSE06": -0.66, "DD-PBE0": -0.66, "HISS": -0.45, "HSE06, relaxed": -0.68}, {"member": "In:Ga:Zn = 5:0:1, cooled at 30 K/ps", "note": "Over 23 of 28 sites, with a standard error of about 0.07. At 21 of those 23 sites it rests on a form that is shallow in r²SCAN, with a filled level over the conduction edge or within 0.3 eV of it, and half or more of such forms ionised in a larger cell.", "r²SCAN": -0.48, "HSE06": -0.51, "DD-PBE0": -0.5, "HISS": -0.3, "HSE06, relaxed": -0.52}, {"member": "In:Ga:Zn = 2:0:1, cooled at 30 K/ps", "note": "Over 27 of 32 sites, with a standard error of about 0.11. At 21 of those 27 sites it rests on a form that is shallow in r²SCAN, with a filled level over the conduction edge or within 0.3 eV of it, and half or more of such forms ionised in a larger cell.", "r²SCAN": -0.56, "HSE06": -0.61, "DD-PBE0": -0.6, "HISS": -0.43, "HSE06, relaxed": -0.63}, {"member": "In:Ga:Zn = 1:0:1, cooled at 10 K/ps", "note": "Over 25 of 28 sites, with a standard error of about 0.11. At 17 of those 25 sites it rests on a form that is shallow in r²SCAN, with a filled level over the conduction edge or within 0.3 eV of it, and half or more of such forms ionised in a larger cell.", "r²SCAN": -0.46, "HSE06": -0.55, "DD-PBE0": -0.54, "HISS": -0.44, "HSE06, relaxed": -0.55}, {"member": "In:Ga:Zn = 1:0:2, cooled at 10 K/ps", "note": "Over 24 of 28 sites, with a standard error of about 0.10. At 19 of those 24 sites it rests on a form that is shallow in r²SCAN, with a filled level over the conduction edge or within 0.3 eV of it, and half or more of such forms ionised in a larger cell.", "r²SCAN": -0.29, "HSE06": -0.35, "DD-PBE0": -0.34, "HISS": -0.18, "HSE06, relaxed": -0.36}, {"member": "In:Ga:Zn = 1:0:3, cooled at 30 K/ps", "note": "Over 27 of 28 sites, with a standard error of about 0.09. At 25 of those 27 sites it rests on a form that is shallow in r²SCAN, with a filled level over the conduction edge or within 0.3 eV of it, and half or more of such forms ionised in a larger cell.", "r²SCAN": -0.14, "HSE06": -0.16, "DD-PBE0": -0.14, "HISS": 0.04, "HSE06, relaxed": -0.18}, {"member": "In:Ga:Zn = 1:0:5, cooled at 30 K/ps", "note": "Over 23 of 24 sites, with a standard error of about 0.09. At 20 of those 23 sites it rests on a form that is shallow in r²SCAN, with a filled level over the conduction edge or within 0.3 eV of it, and half or more of such forms ionised in a larger cell.", "r²SCAN": -0.2, "HSE06": -0.23, "DD-PBE0": -0.22, "HISS": -0.04, "HSE06, relaxed": -0.24}], "agreement": {"margin": 0.16, "all methods": {"on_each_member's_sign": {"agree": 5, "disagree": 0, "too_close_to_tell": 2}, "on_each_pair's_order": {"agree": 11, "disagree": 0, "too_close_to_tell": 10}}, "HSE06 against r²SCAN": {"on_each_member's_sign": {"agree": 6, "disagree": 0, "too_close_to_tell": 1}, "on_each_pair's_order": {"agree": 11, "disagree": 0, "too_close_to_tell": 10}, "mean_difference": -0.04, "mean_absolute_difference_as_percent_of_the_mean_size": 10.0, "mean_absolute_difference_in_changes_between_members_as_percent_of_their_mean_size": 15.0}, "DD-PBE0 against r²SCAN": {"on_each_member's_sign": {"agree": 6, "disagree": 0, "too_close_to_tell": 1}, "on_each_pair's_order": {"agree": 11, "disagree": 0, "too_close_to_tell": 10}, "mean_difference": -0.03, "mean_absolute_difference_as_percent_of_the_mean_size": 7.5, "mean_absolute_difference_in_changes_between_members_as_percent_of_their_mean_size": 14.6}, "HISS against r²SCAN": {"on_each_member's_sign": {"agree": 5, "disagree": 0, "too_close_to_tell": 2}, "on_each_pair's_order": {"agree": 11, "disagree": 0, "too_close_to_tell": 10}, "mean_difference": 0.141, "mean_absolute_difference_as_percent_of_the_mean_size": 35.5, "mean_absolute_difference_in_changes_between_members_as_percent_of_their_mean_size": 30.8}, "HSE06, relaxed against r²SCAN": {"on_each_member's_sign": {"agree": 6, "disagree": 0, "too_close_to_tell": 1}, "on_each_pair's_order": {"agree": 11, "disagree": 0, "too_close_to_tell": 10}, "mean_difference": -0.0529, "mean_absolute_difference_as_percent_of_the_mean_size": 13.3, "mean_absolute_difference_in_changes_between_members_as_percent_of_their_mean_size": 12.1}}}, {"quantity": "the mean over sites of the barrier of the lowest hop found at charge +1 (the proton moves to another O), in eV", "methods_and_checks": ["Plane-wave PAW DFT, in periodic amorphous cells of about 72 metal atoms that a learned potential quenched and r²SCAN relaxed. r²SCAN found the structures, and the hybrids are single points there. DD-PBE0 has 1/ε∞ of exact exchange, and HISS is a double range-separated hybrid. \"HSE06, relaxed\" is no single point, but has each structure converged again in HSE06. At each charge DFT relaxed starting structures about the site, and for a full shell that stayed there a learned potential proposed more. The lowest form at the site was taken, which needn't be the lowest in the cell. Where hops were searched, it then settled, step by step, into any lower minimum that it reaches with its electrons kept, either over less than 0.2 eV or, if that minimum is no hop away, by a way no higher than its lowest hop. Values are for the settled form unless they say otherwise. H was searched throughout one sphere, of radius 3.5 Å about an O, so its forms lie at different places. At +1 it's a hydroxyl. At −1 it was searched as H⁻ on metal, and separately as a hydroxyl beside two electrons that metals trap within 4.2 Å of the H, and a level takes the lower of those in each method unless it says otherwise. That second search mostly began by drawing two metals together as the O between them made way. It had no learned potential, hops or settling, so how fast its form arises is unknown, and charge 0 wasn't started from it. A hop moves an O or H by over 1.5 Å to another site, or changes what an H is bonded to. It keeps any trapped electrons at every minimum and saddle on its way, and in r²SCAN has a barrier back of at least 0.15 eV. Its barrier is r²SCAN's highest saddle over the start, with no zero-point energy or correction for images. Where it has several, those within 0.1 eV of that one were tested too, and some lower ones, as where its prefactor is large. Its rate adds the waiting time over any of them that lengthens the wait by a quarter or more in some method. An untested one may still be the slowest. A rate is along that one way, and counts no time in any minimum but the start. A hop's end may fall further. A single hop may be undone, so these aren't the activation energies of diffusion. A hop is a site's lowest of its sort in r²SCAN, even where the defect would sooner ionise. A site has no value where none of that sort was converged, and may have none where its search suggests a lower one, so those that have one needn't be typical. Nor has it one in a method in which the hop is shallow, with a filled level at its start or a counted saddle over the conduction edge or within 0.3 eV of it. Two sites of a cell that give the same values, as where they lead to one form, count once. The methods share their sites, so they can agree on a difference that is only the sites' scatter, and the margin is only about one standard error of a difference. Against the RPA at the same structures, 36 barriers of defects with H were on average 12% lower in r²SCAN, and 7 to 8% in HSE06 and DD-PBE0, while HISS's scattered by 12%. For 24 of bare vacancies, the root mean square difference was 5% in HSE06 and DD-PBE0, 10% in r²SCAN and 14% in HISS. Converged again in cells eight times as large, in r²SCAN at the lower cutoff, 61 barriers moved by 0.10 eV (root mean square; 12% of their mean), and most where the defect rearranges the film widely. Nine more had saddles whose filled level lay over r²SCAN's conduction edge or within 0.3 eV of it, and at least four of those ionised. Even with their electrons kept at the defect, the nine fell by 25% on average (17% in HSE06 at those structures), and two by over 75%. We found no measurement of single hops in a film, or of H⁻'s, so only H⁺'s long-range diffusion was tested. For H⁺ in crystalline In₂O₃, HSE06's diffusivity at 450 °C was 6 times the measured one, within our bar of 30 times, but its activation energy was 44% (0.21 eV) too high, which misses our bar of 25%. In amorphous InGaZnO₄, HSE06's diffusivity (a geometric mean of eight cells) was off from four measured ones by a factor of 12 (from the logarithms' root mean square), within the bar of 30, being about 12 times too low at 100 °C and 19 times too high at 400. Its activation energy was 54% (0.44 eV) over the slope through those four, which misses the bar of 25%, and the other methods' were 46 to 68% over. The search was widened after the first comparison, in which HSE06 had a factor of 14 and 61%. The four are from one study, by way of a later paper's figure, of films rich in H whose ratio we took to be 1:1:1, and don't lie on one line: deuterium's slope up to 200 °C is 0.89 eV, and H's from 300 °C is 1.29. In crystalline ZnO, where we set no bar as measured slopes disagree, HSE06's diffusivity at 300 °C was about 85 times two measured ones, which traps may lower. Models of films' anneals and transistors' drift that were built on like calculations have missed their tests against measurements."], "members": [{"member": "In:Ga:Zn = 1:0:0, cooled at 30 K/ps", "note": "Over 22 of 28 sites, with a standard error of about 0.06.", "r²SCAN": 0.61, "HSE06": 0.64, "DD-PBE0": 0.64, "HISS": 0.71, "HSE06, relaxed": 0.64}, {"member": "In:Ga:Zn = 5:0:1, cooled at 30 K/ps", "note": "Over 24 of 28 sites, with a standard error of about 0.06.", "r²SCAN": 0.65, "HSE06": 0.67, "DD-PBE0": 0.68, "HISS": 0.73, "HSE06, relaxed": 0.68}, {"member": "In:Ga:Zn = 2:0:1, cooled at 30 K/ps", "note": "Over 22 of 32 sites, with a standard error of about 0.07.", "r²SCAN": 0.71, "HSE06": 0.73, "DD-PBE0": 0.73, "HISS": 0.81, "HSE06, relaxed": 0.73}, {"member": "In:Ga:Zn = 1:0:1, cooled at 10 K/ps", "note": "Over 27 of 28 sites, with a standard error of about 0.05.", "r²SCAN": 0.64, "HSE06": 0.64, "DD-PBE0": 0.65, "HISS": 0.69, "HSE06, relaxed": 0.64}, {"member": "In:Ga:Zn = 1:0:2, cooled at 10 K/ps", "note": "Over 22 of 28 sites, with a standard error of about 0.05.", "r²SCAN": 0.72, "HSE06": 0.73, "DD-PBE0": 0.74, "HISS": 0.8, "HSE06, relaxed": 0.74}, {"member": "In:Ga:Zn = 1:0:3, cooled at 30 K/ps", "note": "Over 26 of 28 sites, with a standard error of about 0.04.", "r²SCAN": 0.56, "HSE06": 0.58, "DD-PBE0": 0.59, "HISS": 0.62, "HSE06, relaxed": 0.58}, {"member": "In:Ga:Zn = 1:0:5, cooled at 30 K/ps", "note": "Over 19 of 24 sites, with a standard error of about 0.05.", "r²SCAN": 0.64, "HSE06": 0.67, "DD-PBE0": 0.68, "HISS": 0.73, "HSE06, relaxed": 0.67}], "agreement": {"margin": 0.09, "all methods": {"on_each_member's_sign": {"agree": 7, "disagree": 0}, "on_each_pair's_order": {"agree": 2, "disagree": 0, "too_close_to_tell": 19}}, "HSE06 against r²SCAN": {"on_each_member's_sign": {"agree": 7, "disagree": 0}, "on_each_pair's_order": {"agree": 2, "disagree": 0, "too_close_to_tell": 19}, "mean_difference": 0.0186, "mean_absolute_difference_as_percent_of_the_mean_size": 2.9, "mean_absolute_difference_in_changes_between_members_as_percent_of_their_mean_size": null}, "DD-PBE0 against r²SCAN": {"on_each_member's_sign": {"agree": 7, "disagree": 0}, "on_each_pair's_order": {"agree": 3, "disagree": 0, "too_close_to_tell": 18}, "mean_difference": 0.0257, "mean_absolute_difference_as_percent_of_the_mean_size": 4.0, "mean_absolute_difference_in_changes_between_members_as_percent_of_their_mean_size": null}, "HISS against r²SCAN": {"on_each_member's_sign": {"agree": 7, "disagree": 0}, "on_each_pair's_order": {"agree": 3, "disagree": 0, "too_close_to_tell": 18}, "mean_difference": 0.08, "mean_absolute_difference_as_percent_of_the_mean_size": 12.4, "mean_absolute_difference_in_changes_between_members_as_percent_of_their_mean_size": null}, "HSE06, relaxed against r²SCAN": {"on_each_member's_sign": {"agree": 7, "disagree": 0}, "on_each_pair's_order": {"agree": 3, "disagree": 0, "too_close_to_tell": 18}, "mean_difference": 0.0214, "mean_absolute_difference_as_percent_of_the_mean_size": 3.3, "mean_absolute_difference_in_changes_between_members_as_percent_of_their_mean_size": null}}}, {"quantity": "the mean over sites of log10 of the rate per second of the lowest hop found at charge +1 (the proton moves to another O), at 400 °C", "methods_and_checks": ["Plane-wave PAW DFT, in periodic amorphous cells of about 72 metal atoms that a learned potential quenched and r²SCAN relaxed. r²SCAN found the structures, and the hybrids are single points there. DD-PBE0 has 1/ε∞ of exact exchange, and HISS is a double range-separated hybrid. \"HSE06, relaxed\" is no single point, but has each structure converged again in HSE06. At each charge DFT relaxed starting structures about the site, and for a full shell that stayed there a learned potential proposed more. The lowest form at the site was taken, which needn't be the lowest in the cell. Where hops were searched, it then settled, step by step, into any lower minimum that it reaches with its electrons kept, either over less than 0.2 eV or, if that minimum is no hop away, by a way no higher than its lowest hop. Values are for the settled form unless they say otherwise. H was searched throughout one sphere, of radius 3.5 Å about an O, so its forms lie at different places. At +1 it's a hydroxyl. At −1 it was searched as H⁻ on metal, and separately as a hydroxyl beside two electrons that metals trap within 4.2 Å of the H, and a level takes the lower of those in each method unless it says otherwise. That second search mostly began by drawing two metals together as the O between them made way. It had no learned potential, hops or settling, so how fast its form arises is unknown, and charge 0 wasn't started from it. A hop moves an O or H by over 1.5 Å to another site, or changes what an H is bonded to. It keeps any trapped electrons at every minimum and saddle on its way, and in r²SCAN has a barrier back of at least 0.15 eV. Its barrier is r²SCAN's highest saddle over the start, with no zero-point energy or correction for images. Where it has several, those within 0.1 eV of that one were tested too, and some lower ones, as where its prefactor is large. Its rate adds the waiting time over any of them that lengthens the wait by a quarter or more in some method. An untested one may still be the slowest. A rate is along that one way, and counts no time in any minimum but the start. A hop's end may fall further. A single hop may be undone, so these aren't the activation energies of diffusion. A hop is a site's lowest of its sort in r²SCAN, even where the defect would sooner ionise. A site has no value where none of that sort was converged, and may have none where its search suggests a lower one, so those that have one needn't be typical. Nor has it one in a method in which the hop is shallow, with a filled level at its start or a counted saddle over the conduction edge or within 0.3 eV of it. Rates are from harmonic transition-state theory with quantum modes and no thermal expansion, times Skodje and Truhlar's tunnelling factor for a parabolic barrier. A prefactor is one saddle's rate divided by exp(−barrier/kT), so it includes the zero-point energy, which the barrier leaves out. Every method's rate has r²SCAN's prefactor, in which any other mode within 15 cm⁻¹ of zero counts as 15. Two sites of a cell that give the same values, as where they lead to one form, count once. The methods share their sites, so they can agree on a difference that is only the sites' scatter, and the margin is only about one standard error of a difference. Against the RPA at the same structures, 36 barriers of defects with H were on average 12% lower in r²SCAN, and 7 to 8% in HSE06 and DD-PBE0, while HISS's scattered by 12%. For 24 of bare vacancies, the root mean square difference was 5% in HSE06 and DD-PBE0, 10% in r²SCAN and 14% in HISS. Converged again in cells eight times as large, in r²SCAN at the lower cutoff, 61 barriers moved by 0.10 eV (root mean square; 12% of their mean), and most where the defect rearranges the film widely. Nine more had saddles whose filled level lay over r²SCAN's conduction edge or within 0.3 eV of it, and at least four of those ionised. Even with their electrons kept at the defect, the nine fell by 25% on average (17% in HSE06 at those structures), and two by over 75%. We found no measurement of single hops in a film, or of H⁻'s, so only H⁺'s long-range diffusion was tested. For H⁺ in crystalline In₂O₃, HSE06's diffusivity at 450 °C was 6 times the measured one, within our bar of 30 times, but its activation energy was 44% (0.21 eV) too high, which misses our bar of 25%. In amorphous InGaZnO₄, HSE06's diffusivity (a geometric mean of eight cells) was off from four measured ones by a factor of 12 (from the logarithms' root mean square), within the bar of 30, being about 12 times too low at 100 °C and 19 times too high at 400. Its activation energy was 54% (0.44 eV) over the slope through those four, which misses the bar of 25%, and the other methods' were 46 to 68% over. The search was widened after the first comparison, in which HSE06 had a factor of 14 and 61%. The four are from one study, by way of a later paper's figure, of films rich in H whose ratio we took to be 1:1:1, and don't lie on one line: deuterium's slope up to 200 °C is 0.89 eV, and H's from 300 °C is 1.29. In crystalline ZnO, where we set no bar as measured slopes disagree, HSE06's diffusivity at 300 °C was about 85 times two measured ones, which traps may lower. Models of films' anneals and transistors' drift that were built on like calculations have missed their tests against measurements."], "members": [{"member": "In:Ga:Zn = 1:0:0, cooled at 30 K/ps", "note": "Over 22 of 28 sites, with a standard error of about 0.43. At 1 of the 28 sites the hop is too fast for the theory in some method, and the mean takes its formula's rate all the same, up to kT/h.", "r²SCAN": 9.1, "HSE06": 8.9, "DD-PBE0": 8.9, "HISS": 8.4, "HSE06, relaxed": 8.9}, {"member": "In:Ga:Zn = 5:0:1, cooled at 30 K/ps", "note": "Over 24 of 28 sites, with a standard error of about 0.46.", "r²SCAN": 8.7, "HSE06": 8.5, "DD-PBE0": 8.5, "HISS": 8.0, "HSE06, relaxed": 8.5}, {"member": "In:Ga:Zn = 2:0:1, cooled at 30 K/ps", "note": "Over 22 of 32 sites, with a standard error of about 0.49. At 1 of the 32 sites the hop is too fast for the theory in some method, and the mean takes its formula's rate all the same, up to kT/h.", "r²SCAN": 8.6, "HSE06": 8.4, "DD-PBE0": 8.4, "HISS": 7.8, "HSE06, relaxed": 8.5}, {"member": "In:Ga:Zn = 1:0:1, cooled at 10 K/ps", "note": "Over 26 of 28 sites, with a standard error of about 0.33. At 1 of the 28 sites the hop is too fast for the theory in some method, and the mean takes its formula's rate all the same, up to kT/h.", "r²SCAN": 8.8, "HSE06": 8.7, "DD-PBE0": 8.7, "HISS": 8.3, "HSE06, relaxed": 8.7}, {"member": "In:Ga:Zn = 1:0:2, cooled at 10 K/ps", "note": "Over 21 of 28 sites, with a standard error of about 0.42.", "r²SCAN": 8.3, "HSE06": 8.2, "DD-PBE0": 8.2, "HISS": 7.8, "HSE06, relaxed": 8.2}, {"member": "In:Ga:Zn = 1:0:3, cooled at 30 K/ps", "note": "Over 26 of 28 sites, with a standard error of about 0.28.", "r²SCAN": 9.2, "HSE06": 9.1, "DD-PBE0": 9.0, "HISS": 8.8, "HSE06, relaxed": 9.1}, {"member": "In:Ga:Zn = 1:0:5, cooled at 30 K/ps", "note": "Over 19 of 24 sites, with a standard error of about 0.37.", "r²SCAN": 8.8, "HSE06": 8.6, "DD-PBE0": 8.6, "HISS": 8.3, "HSE06, relaxed": 8.6}], "agreement": {"margin": 0.69, "all methods": {"on_each_member's_sign": {"agree": 7, "disagree": 0}, "on_each_pair's_order": {"agree": 1, "disagree": 0, "too_close_to_tell": 20}}, "HSE06 against r²SCAN": {"on_each_member's_sign": {"agree": 7, "disagree": 0}, "on_each_pair's_order": {"agree": 2, "disagree": 0, "too_close_to_tell": 19}, "mean_difference": -0.157, "mean_absolute_difference_as_percent_of_the_mean_size": 1.8, "mean_absolute_difference_in_changes_between_members_as_percent_of_their_mean_size": null}, "DD-PBE0 against r²SCAN": {"on_each_member's_sign": {"agree": 7, "disagree": 0}, "on_each_pair's_order": {"agree": 2, "disagree": 0, "too_close_to_tell": 19}, "mean_difference": -0.171, "mean_absolute_difference_as_percent_of_the_mean_size": 2.0, "mean_absolute_difference_in_changes_between_members_as_percent_of_their_mean_size": null}, "HISS against r²SCAN": {"on_each_member's_sign": {"agree": 7, "disagree": 0}, "on_each_pair's_order": {"agree": 1, "disagree": 0, "too_close_to_tell": 20}, "mean_difference": -0.586, "mean_absolute_difference_as_percent_of_the_mean_size": 6.7, "mean_absolute_difference_in_changes_between_members_as_percent_of_their_mean_size": null}, "HSE06, relaxed against r²SCAN": {"on_each_member's_sign": {"agree": 7, "disagree": 0}, "on_each_pair's_order": {"agree": 2, "disagree": 0, "too_close_to_tell": 19}, "mean_difference": -0.143, "mean_absolute_difference_as_percent_of_the_mean_size": 1.6, "mean_absolute_difference_in_changes_between_members_as_percent_of_their_mean_size": null}}}, {"quantity": "the mean over sites of the barrier of the lowest hop found at charge −1 (H moves among the metals), in eV", "methods_and_checks": ["Plane-wave PAW DFT, in periodic amorphous cells of about 72 metal atoms that a learned potential quenched and r²SCAN relaxed. r²SCAN found the structures, and the hybrids are single points there. DD-PBE0 has 1/ε∞ of exact exchange, and HISS is a double range-separated hybrid. \"HSE06, relaxed\" is no single point, but has each structure converged again in HSE06. At each charge DFT relaxed starting structures about the site, and for a full shell that stayed there a learned potential proposed more. The lowest form at the site was taken, which needn't be the lowest in the cell. Where hops were searched, it then settled, step by step, into any lower minimum that it reaches with its electrons kept, either over less than 0.2 eV or, if that minimum is no hop away, by a way no higher than its lowest hop. Values are for the settled form unless they say otherwise. H was searched throughout one sphere, of radius 3.5 Å about an O, so its forms lie at different places. At +1 it's a hydroxyl. At −1 it was searched as H⁻ on metal, and separately as a hydroxyl beside two electrons that metals trap within 4.2 Å of the H, and a level takes the lower of those in each method unless it says otherwise. That second search mostly began by drawing two metals together as the O between them made way. It had no learned potential, hops or settling, so how fast its form arises is unknown, and charge 0 wasn't started from it. A hop moves an O or H by over 1.5 Å to another site, or changes what an H is bonded to. It keeps any trapped electrons at every minimum and saddle on its way, and in r²SCAN has a barrier back of at least 0.15 eV. Its barrier is r²SCAN's highest saddle over the start, with no zero-point energy or correction for images. Where it has several, those within 0.1 eV of that one were tested too, and some lower ones, as where its prefactor is large. Its rate adds the waiting time over any of them that lengthens the wait by a quarter or more in some method. An untested one may still be the slowest. A rate is along that one way, and counts no time in any minimum but the start. A hop's end may fall further. A single hop may be undone, so these aren't the activation energies of diffusion. A hop is a site's lowest of its sort in r²SCAN, even where the defect would sooner ionise. A site has no value where none of that sort was converged, and may have none where its search suggests a lower one, so those that have one needn't be typical. Nor has it one in a method in which the hop is shallow, with a filled level at its start or a counted saddle over the conduction edge or within 0.3 eV of it. Two sites of a cell that give the same values, as where they lead to one form, count once. The methods share their sites, so they can agree on a difference that is only the sites' scatter, and the margin is only about one standard error of a difference. Against the RPA at the same structures, 36 barriers of defects with H were on average 12% lower in r²SCAN, and 7 to 8% in HSE06 and DD-PBE0, while HISS's scattered by 12%. For 24 of bare vacancies, the root mean square difference was 5% in HSE06 and DD-PBE0, 10% in r²SCAN and 14% in HISS. Converged again in cells eight times as large, in r²SCAN at the lower cutoff, 61 barriers moved by 0.10 eV (root mean square; 12% of their mean), and most where the defect rearranges the film widely. Nine more had saddles whose filled level lay over r²SCAN's conduction edge or within 0.3 eV of it, and at least four of those ionised. Even with their electrons kept at the defect, the nine fell by 25% on average (17% in HSE06 at those structures), and two by over 75%. We found no measurement of single hops in a film, or of H⁻'s, so only H⁺'s long-range diffusion was tested. For H⁺ in crystalline In₂O₃, HSE06's diffusivity at 450 °C was 6 times the measured one, within our bar of 30 times, but its activation energy was 44% (0.21 eV) too high, which misses our bar of 25%. In amorphous InGaZnO₄, HSE06's diffusivity (a geometric mean of eight cells) was off from four measured ones by a factor of 12 (from the logarithms' root mean square), within the bar of 30, being about 12 times too low at 100 °C and 19 times too high at 400. Its activation energy was 54% (0.44 eV) over the slope through those four, which misses the bar of 25%, and the other methods' were 46 to 68% over. The search was widened after the first comparison, in which HSE06 had a factor of 14 and 61%. The four are from one study, by way of a later paper's figure, of films rich in H whose ratio we took to be 1:1:1, and don't lie on one line: deuterium's slope up to 200 °C is 0.89 eV, and H's from 300 °C is 1.29. In crystalline ZnO, where we set no bar as measured slopes disagree, HSE06's diffusivity at 300 °C was about 85 times two measured ones, which traps may lower. Models of films' anneals and transistors' drift that were built on like calculations have missed their tests against measurements."], "members": [{"member": "In:Ga:Zn = 1:0:0, cooled at 30 K/ps", "note": "Over 21 of 28 sites, with a standard error of about 0.09. In r²SCAN the defect would probably ionise first at 10 of them, and the hop is shallow at 6 of them, where a larger cell would probably lower its barrier.", "HSE06": 0.75, "DD-PBE0": 0.75, "HISS": 0.8, "HSE06, relaxed": 0.74}, {"member": "In:Ga:Zn = 5:0:1, cooled at 30 K/ps", "note": "Over 22 of 28 sites, with a standard error of about 0.08. In r²SCAN the defect would probably ionise first at 11 of them, and the hop is shallow at 9 of them, where a larger cell would probably lower its barrier.", "HSE06": 0.87, "DD-PBE0": 0.87, "HISS": 0.95, "HSE06, relaxed": 0.87}, {"member": "In:Ga:Zn = 2:0:1, cooled at 30 K/ps", "note": "Over 26 of 32 sites, with a standard error of about 0.09. In r²SCAN the defect would probably ionise first at 12 of them, and the hop is shallow at 11 of them, where a larger cell would probably lower its barrier.", "HSE06": 0.94, "DD-PBE0": 0.94, "HISS": 1.02, "HSE06, relaxed": 0.93}, {"member": "In:Ga:Zn = 1:0:1, cooled at 10 K/ps", "note": "Over 25 of 28 sites, with a standard error of about 0.08. In r²SCAN the defect would probably ionise first at 8 of them, and the hop is shallow at 9 of them, where a larger cell would probably lower its barrier.", "HSE06": 0.81, "DD-PBE0": 0.82, "HISS": 0.87, "HSE06, relaxed": 0.82}, {"member": "In:Ga:Zn = 1:0:2, cooled at 10 K/ps", "note": "Over 24 of 28 sites, with a standard error of about 0.07. In r²SCAN the defect would probably ionise first at 3 of them, and the hop is shallow at 8 of them, where a larger cell would probably lower its barrier.", "HSE06": 0.69, "DD-PBE0": 0.69, "HISS": 0.76, "HSE06, relaxed": 0.7}, {"member": "In:Ga:Zn = 1:0:3, cooled at 30 K/ps", "note": "Over 27 of 28 sites, with a standard error of about 0.07. In r²SCAN the defect would probably ionise first at 3 of them, and the hop is shallow at 7 of them, where a larger cell would probably lower its barrier.", "HSE06": 0.66, "DD-PBE0": 0.66, "HISS": 0.7, "HSE06, relaxed": 0.66}, {"member": "In:Ga:Zn = 1:0:5, cooled at 30 K/ps", "note": "Over 21 of 24 sites, with a standard error of about 0.08. In r²SCAN the defect would probably ionise first at 7 of them, and the hop is shallow at 7 of them, where a larger cell would probably lower its barrier.", "HSE06": 0.95, "DD-PBE0": 0.95, "HISS": 1.04, "HSE06, relaxed": 0.95}], "agreement": {"margin": 0.13, "all methods": {"on_each_member's_sign": {"agree": 7, "disagree": 0}, "on_each_pair's_order": {"agree": 9, "disagree": 0, "too_close_to_tell": 12}}, "DD-PBE0 against HSE06": {"on_each_member's_sign": {"agree": 7, "disagree": 0}, "on_each_pair's_order": {"agree": 9, "disagree": 0, "too_close_to_tell": 12}, "mean_difference": 0.00143, "mean_absolute_difference_as_percent_of_the_mean_size": 0.2, "mean_absolute_difference_in_changes_between_members_as_percent_of_their_mean_size": 2.0}, "HISS against HSE06": {"on_each_member's_sign": {"agree": 7, "disagree": 0}, "on_each_pair's_order": {"agree": 10, "disagree": 0, "too_close_to_tell": 11}, "mean_difference": 0.0671, "mean_absolute_difference_as_percent_of_the_mean_size": 8.3, "mean_absolute_difference_in_changes_between_members_as_percent_of_their_mean_size": 15.4}, "HSE06, relaxed against HSE06": {"on_each_member's_sign": {"agree": 7, "disagree": 0}, "on_each_pair's_order": {"agree": 9, "disagree": 0, "too_close_to_tell": 12}, "mean_difference": 0.0, "mean_absolute_difference_as_percent_of_the_mean_size": 0.7, "mean_absolute_difference_in_changes_between_members_as_percent_of_their_mean_size": 6.7}}}, {"quantity": "the mean over sites of log10 of the rate per second of the lowest hop found at charge −1 (H moves among the metals), at 400 °C", "methods_and_checks": ["Plane-wave PAW DFT, in periodic amorphous cells of about 72 metal atoms that a learned potential quenched and r²SCAN relaxed. r²SCAN found the structures, and the hybrids are single points there. DD-PBE0 has 1/ε∞ of exact exchange, and HISS is a double range-separated hybrid. \"HSE06, relaxed\" is no single point, but has each structure converged again in HSE06. At each charge DFT relaxed starting structures about the site, and for a full shell that stayed there a learned potential proposed more. The lowest form at the site was taken, which needn't be the lowest in the cell. Where hops were searched, it then settled, step by step, into any lower minimum that it reaches with its electrons kept, either over less than 0.2 eV or, if that minimum is no hop away, by a way no higher than its lowest hop. Values are for the settled form unless they say otherwise. H was searched throughout one sphere, of radius 3.5 Å about an O, so its forms lie at different places. At +1 it's a hydroxyl. At −1 it was searched as H⁻ on metal, and separately as a hydroxyl beside two electrons that metals trap within 4.2 Å of the H, and a level takes the lower of those in each method unless it says otherwise. That second search mostly began by drawing two metals together as the O between them made way. It had no learned potential, hops or settling, so how fast its form arises is unknown, and charge 0 wasn't started from it. A hop moves an O or H by over 1.5 Å to another site, or changes what an H is bonded to. It keeps any trapped electrons at every minimum and saddle on its way, and in r²SCAN has a barrier back of at least 0.15 eV. Its barrier is r²SCAN's highest saddle over the start, with no zero-point energy or correction for images. Where it has several, those within 0.1 eV of that one were tested too, and some lower ones, as where its prefactor is large. Its rate adds the waiting time over any of them that lengthens the wait by a quarter or more in some method. An untested one may still be the slowest. A rate is along that one way, and counts no time in any minimum but the start. A hop's end may fall further. A single hop may be undone, so these aren't the activation energies of diffusion. A hop is a site's lowest of its sort in r²SCAN, even where the defect would sooner ionise. A site has no value where none of that sort was converged, and may have none where its search suggests a lower one, so those that have one needn't be typical. Nor has it one in a method in which the hop is shallow, with a filled level at its start or a counted saddle over the conduction edge or within 0.3 eV of it. Rates are from harmonic transition-state theory with quantum modes and no thermal expansion, times Skodje and Truhlar's tunnelling factor for a parabolic barrier. A prefactor is one saddle's rate divided by exp(−barrier/kT), so it includes the zero-point energy, which the barrier leaves out. Every method's rate has r²SCAN's prefactor, in which any other mode within 15 cm⁻¹ of zero counts as 15. Two sites of a cell that give the same values, as where they lead to one form, count once. The methods share their sites, so they can agree on a difference that is only the sites' scatter, and the margin is only about one standard error of a difference. Against the RPA at the same structures, 36 barriers of defects with H were on average 12% lower in r²SCAN, and 7 to 8% in HSE06 and DD-PBE0, while HISS's scattered by 12%. For 24 of bare vacancies, the root mean square difference was 5% in HSE06 and DD-PBE0, 10% in r²SCAN and 14% in HISS. Converged again in cells eight times as large, in r²SCAN at the lower cutoff, 61 barriers moved by 0.10 eV (root mean square; 12% of their mean), and most where the defect rearranges the film widely. Nine more had saddles whose filled level lay over r²SCAN's conduction edge or within 0.3 eV of it, and at least four of those ionised. Even with their electrons kept at the defect, the nine fell by 25% on average (17% in HSE06 at those structures), and two by over 75%. We found no measurement of single hops in a film, or of H⁻'s, so only H⁺'s long-range diffusion was tested. For H⁺ in crystalline In₂O₃, HSE06's diffusivity at 450 °C was 6 times the measured one, within our bar of 30 times, but its activation energy was 44% (0.21 eV) too high, which misses our bar of 25%. In amorphous InGaZnO₄, HSE06's diffusivity (a geometric mean of eight cells) was off from four measured ones by a factor of 12 (from the logarithms' root mean square), within the bar of 30, being about 12 times too low at 100 °C and 19 times too high at 400. Its activation energy was 54% (0.44 eV) over the slope through those four, which misses the bar of 25%, and the other methods' were 46 to 68% over. The search was widened after the first comparison, in which HSE06 had a factor of 14 and 61%. The four are from one study, by way of a later paper's figure, of films rich in H whose ratio we took to be 1:1:1, and don't lie on one line: deuterium's slope up to 200 °C is 0.89 eV, and H's from 300 °C is 1.29. In crystalline ZnO, where we set no bar as measured slopes disagree, HSE06's diffusivity at 300 °C was about 85 times two measured ones, which traps may lower. Models of films' anneals and transistors' drift that were built on like calculations have missed their tests against measurements."], "members": [{"member": "In:Ga:Zn = 1:0:0, cooled at 30 K/ps", "note": "Over 20 of 28 sites, with a standard error of about 0.68. In r²SCAN the defect would probably ionise first at 10 of them, and the hop is shallow at 6 of them, where a larger cell would probably lower its barrier.", "HSE06": 7.4, "DD-PBE0": 7.4, "HISS": 6.9, "HSE06, relaxed": 7.5}, {"member": "In:Ga:Zn = 5:0:1, cooled at 30 K/ps", "note": "Over 21 of 28 sites, with a standard error of about 0.65. In r²SCAN the defect would probably ionise first at 11 of them, and the hop is shallow at 9 of them, where a larger cell would probably lower its barrier.", "HSE06": 6.5, "DD-PBE0": 6.5, "HISS": 6.0, "HSE06, relaxed": 6.5}, {"member": "In:Ga:Zn = 2:0:1, cooled at 30 K/ps", "note": "Over 26 of 32 sites, with a standard error of about 0.62. In r²SCAN the defect would probably ionise first at 12 of them, and the hop is shallow at 11 of them, where a larger cell would probably lower its barrier. At 1 of the 32 sites the hop is too fast for the theory in some method, and the mean takes its formula's rate all the same, up to kT/h.", "HSE06": 6.2, "DD-PBE0": 6.2, "HISS": 5.6, "HSE06, relaxed": 6.2}, {"member": "In:Ga:Zn = 1:0:1, cooled at 10 K/ps", "note": "Over 24 of 28 sites, with a standard error of about 0.47. In r²SCAN the defect would probably ionise first at 8 of them, and the hop is shallow at 8 of them, where a larger cell would probably lower its barrier. At 2 of the 28 sites the hop is too fast for the theory in some method, and the mean takes its formula's rate all the same, up to kT/h.", "HSE06": 7.2, "DD-PBE0": 7.1, "HISS": 6.8, "HSE06, relaxed": 7.1}, {"member": "In:Ga:Zn = 1:0:2, cooled at 10 K/ps", "note": "Over 24 of 28 sites, with a standard error of about 0.49. In r²SCAN the defect would probably ionise first at 3 of them, and the hop is shallow at 8 of them, where a larger cell would probably lower its barrier.", "HSE06": 8.0, "DD-PBE0": 7.9, "HISS": 7.5, "HSE06, relaxed": 7.9}, {"member": "In:Ga:Zn = 1:0:3, cooled at 30 K/ps", "note": "Over 27 of 28 sites, with a standard error of about 0.44. In r²SCAN the defect would probably ionise first at 3 of them, and the hop is shallow at 7 of them, where a larger cell would probably lower its barrier.", "HSE06": 8.1, "DD-PBE0": 8.1, "HISS": 7.7, "HSE06, relaxed": 8.1}, {"member": "In:Ga:Zn = 1:0:5, cooled at 30 K/ps", "note": "Over 21 of 24 sites, with a standard error of about 0.62. In r²SCAN the defect would probably ionise first at 7 of them, and the hop is shallow at 7 of them, where a larger cell would probably lower its barrier.", "HSE06": 6.3, "DD-PBE0": 6.2, "HISS": 5.6, "HSE06, relaxed": 6.3}], "agreement": {"margin": 0.96, "all methods": {"on_each_member's_sign": {"agree": 7, "disagree": 0}, "on_each_pair's_order": {"agree": 8, "disagree": 0, "too_close_to_tell": 13}}, "DD-PBE0 against HSE06": {"on_each_member's_sign": {"agree": 7, "disagree": 0}, "on_each_pair's_order": {"agree": 8, "disagree": 0, "too_close_to_tell": 13}, "mean_difference": -0.0429, "mean_absolute_difference_as_percent_of_the_mean_size": 0.6, "mean_absolute_difference_in_changes_between_members_as_percent_of_their_mean_size": null}, "HISS against HSE06": {"on_each_member's_sign": {"agree": 7, "disagree": 0}, "on_each_pair's_order": {"agree": 9, "disagree": 0, "too_close_to_tell": 12}, "mean_difference": -0.514, "mean_absolute_difference_as_percent_of_the_mean_size": 7.2, "mean_absolute_difference_in_changes_between_members_as_percent_of_their_mean_size": null}, "HSE06, relaxed against HSE06": {"on_each_member's_sign": {"agree": 7, "disagree": 0}, "on_each_pair's_order": {"agree": 8, "disagree": 0, "too_close_to_tell": 13}, "mean_difference": -0.0143, "mean_absolute_difference_as_percent_of_the_mean_size": 0.6, "mean_absolute_difference_in_changes_between_members_as_percent_of_their_mean_size": null}}}, {"quantity": "the mean over sites of the barrier of the lowest hop found at charge −1 (from H on metal to a hydroxyl), in eV", "methods_and_checks": ["Plane-wave PAW DFT, in periodic amorphous cells of about 72 metal atoms that a learned potential quenched and r²SCAN relaxed. r²SCAN found the structures, and the hybrids are single points there. DD-PBE0 has 1/ε∞ of exact exchange, and HISS is a double range-separated hybrid. \"HSE06, relaxed\" is no single point, but has each structure converged again in HSE06. At each charge DFT relaxed starting structures about the site, and for a full shell that stayed there a learned potential proposed more. The lowest form at the site was taken, which needn't be the lowest in the cell. Where hops were searched, it then settled, step by step, into any lower minimum that it reaches with its electrons kept, either over less than 0.2 eV or, if that minimum is no hop away, by a way no higher than its lowest hop. Values are for the settled form unless they say otherwise. H was searched throughout one sphere, of radius 3.5 Å about an O, so its forms lie at different places. At +1 it's a hydroxyl. At −1 it was searched as H⁻ on metal, and separately as a hydroxyl beside two electrons that metals trap within 4.2 Å of the H, and a level takes the lower of those in each method unless it says otherwise. That second search mostly began by drawing two metals together as the O between them made way. It had no learned potential, hops or settling, so how fast its form arises is unknown, and charge 0 wasn't started from it. A hop moves an O or H by over 1.5 Å to another site, or changes what an H is bonded to. It keeps any trapped electrons at every minimum and saddle on its way, and in r²SCAN has a barrier back of at least 0.15 eV. Its barrier is r²SCAN's highest saddle over the start, with no zero-point energy or correction for images. Where it has several, those within 0.1 eV of that one were tested too, and some lower ones, as where its prefactor is large. Its rate adds the waiting time over any of them that lengthens the wait by a quarter or more in some method. An untested one may still be the slowest. A rate is along that one way, and counts no time in any minimum but the start. A hop's end may fall further. A single hop may be undone, so these aren't the activation energies of diffusion. A hop is a site's lowest of its sort in r²SCAN, even where the defect would sooner ionise. A site has no value where none of that sort was converged, and may have none where its search suggests a lower one, so those that have one needn't be typical. Nor has it one in a method in which the hop is shallow, with a filled level at its start or a counted saddle over the conduction edge or within 0.3 eV of it. Two sites of a cell that give the same values, as where they lead to one form, count once. The methods share their sites, so they can agree on a difference that is only the sites' scatter, and the margin is only about one standard error of a difference. Against the RPA at the same structures, 36 barriers of defects with H were on average 12% lower in r²SCAN, and 7 to 8% in HSE06 and DD-PBE0, while HISS's scattered by 12%. For 24 of bare vacancies, the root mean square difference was 5% in HSE06 and DD-PBE0, 10% in r²SCAN and 14% in HISS. Converged again in cells eight times as large, in r²SCAN at the lower cutoff, 61 barriers moved by 0.10 eV (root mean square; 12% of their mean), and most where the defect rearranges the film widely. Nine more had saddles whose filled level lay over r²SCAN's conduction edge or within 0.3 eV of it, and at least four of those ionised. Even with their electrons kept at the defect, the nine fell by 25% on average (17% in HSE06 at those structures), and two by over 75%. We found no measurement of single hops in a film, or of H⁻'s, so only H⁺'s long-range diffusion was tested. For H⁺ in crystalline In₂O₃, HSE06's diffusivity at 450 °C was 6 times the measured one, within our bar of 30 times, but its activation energy was 44% (0.21 eV) too high, which misses our bar of 25%. In amorphous InGaZnO₄, HSE06's diffusivity (a geometric mean of eight cells) was off from four measured ones by a factor of 12 (from the logarithms' root mean square), within the bar of 30, being about 12 times too low at 100 °C and 19 times too high at 400. Its activation energy was 54% (0.44 eV) over the slope through those four, which misses the bar of 25%, and the other methods' were 46 to 68% over. The search was widened after the first comparison, in which HSE06 had a factor of 14 and 61%. The four are from one study, by way of a later paper's figure, of films rich in H whose ratio we took to be 1:1:1, and don't lie on one line: deuterium's slope up to 200 °C is 0.89 eV, and H's from 300 °C is 1.29. In crystalline ZnO, where we set no bar as measured slopes disagree, HSE06's diffusivity at 300 °C was about 85 times two measured ones, which traps may lower. Models of films' anneals and transistors' drift that were built on like calculations have missed their tests against measurements."], "members": [{"member": "In:Ga:Zn = 2:0:1, cooled at 30 K/ps", "note": "Over 9 of 32 sites, with a standard error of about 0.13. In r²SCAN the defect would probably ionise first at 5 of them, and the hop is shallow at 7 of them, where a larger cell would probably lower its barrier.", "HSE06": 1.25, "DD-PBE0": 1.26, "HISS": 1.48, "HSE06, relaxed": 1.23}, {"member": "In:Ga:Zn = 1:0:1, cooled at 10 K/ps", "note": "Over 7 of 28 sites, with a standard error of about 0.08. In r²SCAN the defect would probably ionise first at 2 of them, and the hop is shallow at 7 of them, where a larger cell would probably lower its barrier.", "HSE06": 0.92, "DD-PBE0": 0.93, "HISS": 1.1, "HSE06, relaxed": 0.92}, {"member": "In:Ga:Zn = 1:0:2, cooled at 10 K/ps", "note": "Over 5 of 28 sites, with a standard error of about 0.06. In r²SCAN the hop is shallow at 5 of them, where a larger cell would probably lower its barrier.", "HSE06": 1.05, "DD-PBE0": 1.06, "HISS": 1.21}, {"member": "In:Ga:Zn = 1:0:3, cooled at 30 K/ps", "note": "Over 7 of 28 sites, with a standard error of about 0.15. In r²SCAN the defect would probably ionise first at 2 of them, and the hop is shallow at 7 of them, where a larger cell would probably lower its barrier.", "HSE06": 1.05, "DD-PBE0": 1.06, "HISS": 1.25, "HSE06, relaxed": 1.05}, {"member": "In:Ga:Zn = 1:0:5, cooled at 30 K/ps", "note": "Over 8 of 24 sites, with a standard error of about 0.08. In r²SCAN the hop is shallow at 8 of them, where a larger cell would probably lower its barrier.", "HSE06": 1.09, "DD-PBE0": 1.1, "HISS": 1.3, "HSE06, relaxed": 1.09}], "agreement": {"margin": 0.21, "all methods": {"on_each_member's_sign": {"agree": 5, "disagree": 0}, "on_each_pair's_order": {"agree": 1, "disagree": 0, "too_close_to_tell": 9}}, "DD-PBE0 against HSE06": {"on_each_member's_sign": {"agree": 5, "disagree": 0}, "on_each_pair's_order": {"agree": 1, "disagree": 0, "too_close_to_tell": 9}, "mean_difference": 0.01, "mean_absolute_difference_as_percent_of_the_mean_size": 0.9, "mean_absolute_difference_in_changes_between_members_as_percent_of_their_mean_size": null}, "HISS against HSE06": {"on_each_member's_sign": {"agree": 5, "disagree": 0}, "on_each_pair's_order": {"agree": 1, "disagree": 0, "too_close_to_tell": 9}, "mean_difference": 0.196, "mean_absolute_difference_as_percent_of_the_mean_size": 18.3, "mean_absolute_difference_in_changes_between_members_as_percent_of_their_mean_size": null}, "HSE06, relaxed against HSE06": {"on_each_member's_sign": {"agree": 4, "disagree": 0}, "on_each_pair's_order": {"agree": 1, "disagree": 0, "too_close_to_tell": 5}, "mean_difference": -0.005, "mean_absolute_difference_as_percent_of_the_mean_size": 0.5, "mean_absolute_difference_in_changes_between_members_as_percent_of_their_mean_size": null}}}, {"quantity": "the mean over sites of log10 of the rate per second of the lowest hop found at charge −1 (from H on metal to a hydroxyl), at 400 °C", "methods_and_checks": ["Plane-wave PAW DFT, in periodic amorphous cells of about 72 metal atoms that a learned potential quenched and r²SCAN relaxed. r²SCAN found the structures, and the hybrids are single points there. DD-PBE0 has 1/ε∞ of exact exchange, and HISS is a double range-separated hybrid. \"HSE06, relaxed\" is no single point, but has each structure converged again in HSE06. At each charge DFT relaxed starting structures about the site, and for a full shell that stayed there a learned potential proposed more. The lowest form at the site was taken, which needn't be the lowest in the cell. Where hops were searched, it then settled, step by step, into any lower minimum that it reaches with its electrons kept, either over less than 0.2 eV or, if that minimum is no hop away, by a way no higher than its lowest hop. Values are for the settled form unless they say otherwise. H was searched throughout one sphere, of radius 3.5 Å about an O, so its forms lie at different places. At +1 it's a hydroxyl. At −1 it was searched as H⁻ on metal, and separately as a hydroxyl beside two electrons that metals trap within 4.2 Å of the H, and a level takes the lower of those in each method unless it says otherwise. That second search mostly began by drawing two metals together as the O between them made way. It had no learned potential, hops or settling, so how fast its form arises is unknown, and charge 0 wasn't started from it. A hop moves an O or H by over 1.5 Å to another site, or changes what an H is bonded to. It keeps any trapped electrons at every minimum and saddle on its way, and in r²SCAN has a barrier back of at least 0.15 eV. Its barrier is r²SCAN's highest saddle over the start, with no zero-point energy or correction for images. Where it has several, those within 0.1 eV of that one were tested too, and some lower ones, as where its prefactor is large. Its rate adds the waiting time over any of them that lengthens the wait by a quarter or more in some method. An untested one may still be the slowest. A rate is along that one way, and counts no time in any minimum but the start. A hop's end may fall further. A single hop may be undone, so these aren't the activation energies of diffusion. A hop is a site's lowest of its sort in r²SCAN, even where the defect would sooner ionise. A site has no value where none of that sort was converged, and may have none where its search suggests a lower one, so those that have one needn't be typical. Nor has it one in a method in which the hop is shallow, with a filled level at its start or a counted saddle over the conduction edge or within 0.3 eV of it. Rates are from harmonic transition-state theory with quantum modes and no thermal expansion, times Skodje and Truhlar's tunnelling factor for a parabolic barrier. A prefactor is one saddle's rate divided by exp(−barrier/kT), so it includes the zero-point energy, which the barrier leaves out. Every method's rate has r²SCAN's prefactor, in which any other mode within 15 cm⁻¹ of zero counts as 15. Two sites of a cell that give the same values, as where they lead to one form, count once. The methods share their sites, so they can agree on a difference that is only the sites' scatter, and the margin is only about one standard error of a difference. Against the RPA at the same structures, 36 barriers of defects with H were on average 12% lower in r²SCAN, and 7 to 8% in HSE06 and DD-PBE0, while HISS's scattered by 12%. For 24 of bare vacancies, the root mean square difference was 5% in HSE06 and DD-PBE0, 10% in r²SCAN and 14% in HISS. Converged again in cells eight times as large, in r²SCAN at the lower cutoff, 61 barriers moved by 0.10 eV (root mean square; 12% of their mean), and most where the defect rearranges the film widely. Nine more had saddles whose filled level lay over r²SCAN's conduction edge or within 0.3 eV of it, and at least four of those ionised. Even with their electrons kept at the defect, the nine fell by 25% on average (17% in HSE06 at those structures), and two by over 75%. We found no measurement of single hops in a film, or of H⁻'s, so only H⁺'s long-range diffusion was tested. For H⁺ in crystalline In₂O₃, HSE06's diffusivity at 450 °C was 6 times the measured one, within our bar of 30 times, but its activation energy was 44% (0.21 eV) too high, which misses our bar of 25%. In amorphous InGaZnO₄, HSE06's diffusivity (a geometric mean of eight cells) was off from four measured ones by a factor of 12 (from the logarithms' root mean square), within the bar of 30, being about 12 times too low at 100 °C and 19 times too high at 400. Its activation energy was 54% (0.44 eV) over the slope through those four, which misses the bar of 25%, and the other methods' were 46 to 68% over. The search was widened after the first comparison, in which HSE06 had a factor of 14 and 61%. The four are from one study, by way of a later paper's figure, of films rich in H whose ratio we took to be 1:1:1, and don't lie on one line: deuterium's slope up to 200 °C is 0.89 eV, and H's from 300 °C is 1.29. In crystalline ZnO, where we set no bar as measured slopes disagree, HSE06's diffusivity at 300 °C was about 85 times two measured ones, which traps may lower. Models of films' anneals and transistors' drift that were built on like calculations have missed their tests against measurements."], "members": [{"member": "In:Ga:Zn = 2:0:1, cooled at 30 K/ps", "note": "Over 9 of 32 sites, with a standard error of about 0.86. In r²SCAN the defect would probably ionise first at 5 of them, and the hop is shallow at 7 of them, where a larger cell would probably lower its barrier.", "HSE06": 4.9, "DD-PBE0": 4.8, "HISS": 3.2, "HSE06, relaxed": 5.1}, {"member": "In:Ga:Zn = 1:0:1, cooled at 10 K/ps", "note": "Over 7 of 28 sites, with a standard error of about 0.57. In r²SCAN the defect would probably ionise first at 2 of them, and the hop is shallow at 7 of them, where a larger cell would probably lower its barrier.", "HSE06": 6.9, "DD-PBE0": 6.9, "HISS": 5.6, "HSE06, relaxed": 7.0}, {"member": "In:Ga:Zn = 1:0:2, cooled at 10 K/ps", "note": "Over 5 of 28 sites, with a standard error of about 0.33. In r²SCAN the hop is shallow at 5 of them, where a larger cell would probably lower its barrier.", "HSE06": 6.0, "DD-PBE0": 5.9, "HISS": 4.8}, {"member": "In:Ga:Zn = 1:0:3, cooled at 30 K/ps", "note": "Over 7 of 28 sites, with a standard error of about 1.09. In r²SCAN the defect would probably ionise first at 2 of them, and the hop is shallow at 7 of them, where a larger cell would probably lower its barrier.", "HSE06": 6.1, "DD-PBE0": 6.0, "HISS": 4.6, "HSE06, relaxed": 6.1}, {"member": "In:Ga:Zn = 1:0:5, cooled at 30 K/ps", "note": "Over 8 of 24 sites, with a standard error of about 0.54. In r²SCAN the hop is shallow at 8 of them, where a larger cell would probably lower its barrier.", "HSE06": 5.6, "DD-PBE0": 5.5, "HISS": 4.0, "HSE06, relaxed": 5.6}], "agreement": {"margin": 1.54, "all methods": {"on_each_member's_sign": {"agree": 5, "disagree": 0}, "on_each_pair's_order": {"agree": 1, "disagree": 0, "too_close_to_tell": 9}}, "DD-PBE0 against HSE06": {"on_each_member's_sign": {"agree": 5, "disagree": 0}, "on_each_pair's_order": {"agree": 1, "disagree": 0, "too_close_to_tell": 9}, "mean_difference": -0.08, "mean_absolute_difference_as_percent_of_the_mean_size": 1.4, "mean_absolute_difference_in_changes_between_members_as_percent_of_their_mean_size": null}, "HISS against HSE06": {"on_each_member's_sign": {"agree": 5, "disagree": 0}, "on_each_pair's_order": {"agree": 1, "disagree": 0, "too_close_to_tell": 9}, "mean_difference": -1.46, "mean_absolute_difference_as_percent_of_the_mean_size": 24.7, "mean_absolute_difference_in_changes_between_members_as_percent_of_their_mean_size": null}, "HSE06, relaxed against HSE06": {"on_each_member's_sign": {"agree": 4, "disagree": 0}, "on_each_pair's_order": {"agree": 1, "disagree": 0, "too_close_to_tell": 5}, "mean_difference": 0.075, "mean_absolute_difference_as_percent_of_the_mean_size": 1.3, "mean_absolute_difference_in_changes_between_members_as_percent_of_their_mean_size": null}}}]}